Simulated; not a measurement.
{"series": "XPS shifts: single H atoms in oxygen vacancies in amorphous In–Ga–Zn oxide (In:Ga:Zn = 1:3:6)", "what_changes": "the site", "about": "These values are gathered from the members' own records, and the series may have further members that aren't given here. A pair of members is compared in the methods that have both. The methods disagree on it if two put it in opposite orders, each by more than any stated margin, and it's otherwise too close to tell if one is within that margin. Signs are counted likewise. A percentage is null where the mean size is within the margin. Agreement between methods doesn't show that they're right.", "quantities": [{"quantity": "the change from the perfect film in the mean initial-state shift of the O within 4 Å of the defect at charge −1 (with two electrons trapped on metals), in eV", "methods_and_checks": ["Plane-wave PAW DFT in VASP 6.6.1, with the potentials In_d, Ga_d_GW, Zn, O and H, at 450 eV, in a periodic amorphous cell of about 72 metal atoms, made self-consistent at the one k-point (¼, ¼, ¼). Each run begins with a rough one in PBEsol, which in a charged cell gives a BRMIX warning, as it starts from neutral atoms. Every run is a single point at a structure that r²SCAN relaxed in our DFT code, in a cell that a learned potential had quenched. A defect's structure is a minimum from a search about one site. It needn't be the lowest there, nor its charge the stable one. The cell has one defect for about 100 O, and a uniform background cancels any charge. Its O are matched to the perfect film's by the least movement, which also names any vacant site, and a distance from the defect is from the nearest of that site and its H. r²SCAN and LAK are meta-GGAs, and HSE06 is a screened hybrid. A shift is a core electron's binding energy, as XPS sees it, less its element's mean in the perfect cell. An initial-state shift has no hole, and is that of the depth of r²SCAN's 1s level, for the metals too. A shift with the hole comes from the cost in total energy of taking an electron from one atom's O 1s, In 3d, Ga 2p or Zn 2p shell and out of the cell, while the valence electrons relax, without spin, and the atoms and the other core electrons are held. That cost less the 1s level's depth is set against its mean over eight O, or two atoms of that metal, drawn at random from the perfect cell, and the difference is added to the initial-state shift. A defect's cell is aligned with the perfect one on the levels of the half of the atoms that lie furthest from the defect. The atoms described are any hydroxyl's O, the nearest metal to any H on metal and, where electrons are trapped, the nearby metal or pair of metals whose spheres gain most s electrons in r²SCAN. Beside an H, those must also match the metals that hold the electrons in our DFT code. If that leaves no O or no metal, the most changed one is added, which is that within 4 Å whose 1s level the defect moves most, up or down. In, Ga and Zn count as bonded to O within 2.65, 2.35 and 2.5 Å, and to H within 2.45, 2.2 and 2.25, and H to O within 1.3. An initial-state shift can have the wrong sign beside a defect: in our first 450 or so defects, r²SCAN's hole added 0.4 to 1.0 eV at a hydroxyl, and took 0.3 to 1.0 eV from a metal with trapped electrons, 0.2 ± 0.1 from a hydride's metal and 0.1 ± 0.2 from an O beside a vacancy. Beside a charged defect that was alone, with no free carriers, the shifts would be roughly 0.2 eV higher for each positive charge and lower for each negative one, which can be 100% of them, and that isn't added. The few drawn atoms leave the zero of the shifts with a hole unsure by about 0.04 eV, or 8% of a shift of 0.5 eV. In five defects' cells, a cutoff of 600 eV or four k-points moved r²SCAN's shifts by at most 0.01 eV, or 2% of their mean size. Between gases, such shifts were within about 5% of those of PySCF with all electrons, though each metal had only two or three gases. No larger cell was tried, and no second code has repeated a film. Against hydroxyls' measured O 1s shifts in eight crystalline hydroxides and oxyhydroxides, r²SCAN's were 14% (0.16 eV) off on average, mostly too small, which passes our bar of 25%. LAK's and HSE06's were 12% off. In amorphous InGaZnO₄, ZnGa₂O₄ and ZnAl₂O₄, seven separations of O 1s from a metal's line, less the same in that metal's own oxide, were 92% (0.23 eV) off in r²SCAN, which misses that bar, though the sources themselves scatter by 0.1 to 0.3 eV. The shifts of metal–metal bonds in GaSe and InSe had the right sign and were 33% too small, but are too few for a test. No shift at a vacancy or a hydride was checked."], "members": [{"member": "cell 1, site 138", "note": "Its form leaves a lasting rearrangement of the film. Its form is of a sort that in HSE06 is almost never as stable as charge +1, except in Ga-rich films with no In.", "r²SCAN": -0.07}, {"member": "cell 1, site 139", "note": "Its form is shallow in r²SCAN, and may ionise in a larger cell. Its form is of a sort that in HSE06 is almost never as stable as charge +1, except in Ga-rich films with no In.", "r²SCAN": -0.03}, {"member": "cell 1, site 88", "note": "Its form is shallow in r²SCAN, and may ionise in a larger cell. Its form lies over another that a wider search found at its site. Its form is of a sort that in HSE06 is almost never as stable as charge +1, except in Ga-rich films with no In.", "r²SCAN": -0.07}, {"member": "cell 2, site 127", "note": "Its form lies over another that a wider search found at its site. Its form is of a sort that in HSE06 is almost never as stable as charge +1, except in Ga-rich films with no In.", "r²SCAN": 0.18}, {"member": "cell 2, site 146", "note": "Its form is of a sort that in HSE06 is almost never as stable as charge +1, except in Ga-rich films with no In.", "r²SCAN": -0.17}, {"member": "cell 2, site 80", "note": "Its form is shallow in r²SCAN, and may ionise in a larger cell. Its form lies over another that a wider search found at its site. Its form is of a sort that in HSE06 is almost never as stable as charge +1, except in Ga-rich films with no In.", "r²SCAN": 0.0}, {"member": "cell 2, site 80, from a later search", "note": "Its form is of a sort that in HSE06 is almost never as stable as charge +1, except in Ga-rich films with no In.", "r²SCAN": -0.15}, {"member": "cell 3, site 112", "note": "Its form is of a sort that in HSE06 is almost never as stable as charge +1, except in Ga-rich films with no In.", "r²SCAN": -0.15}, {"member": "cell 3, site 120", "note": "Its form is shallow in r²SCAN, and may ionise in a larger cell. Its form is of a sort that in HSE06 is almost never as stable as charge +1, except in Ga-rich films with no In.", "r²SCAN": -0.02}, {"member": "cell 3, site 127", "note": "Its form is shallow in r²SCAN, and may ionise in a larger cell. Its form lies over another that a wider search found at its site. Its form is of a sort that in HSE06 is almost never as stable as charge +1, except in Ga-rich films with no In.", "r²SCAN": -0.12}, {"member": "cell 4, site 108", "note": "Its form lies over another that a wider search found at its site. Its form is of a sort that in HSE06 is almost never as stable as charge +1, except in Ga-rich films with no In.", "r²SCAN": -0.16}, {"member": "cell 4, site 70", "note": "Its form is of a sort that in HSE06 is almost never as stable as charge +1, except in Ga-rich films with no In.", "r²SCAN": -0.06}, {"member": "cell 4, site 91", "note": "Its form leaves a lasting rearrangement of the film. Its form lies over another that a wider search found at its site. Its form is of a sort that in HSE06 is almost never as stable as charge +1, except in Ga-rich films with no In. Its form relaxes to another structure in HSE06.", "r²SCAN": 0.03}, {"member": "cell 4, site 91, from a later search", "note": "Its form is shallow in r²SCAN, and may ionise in a larger cell. Its form is of a sort that in HSE06 is almost never as stable as charge +1, except in Ga-rich films with no In.", "r²SCAN": -0.09}, {"member": "cell 5, site 100", "note": "Its form is of a sort that in HSE06 is almost never as stable as charge +1, except in Ga-rich films with no In.", "r²SCAN": -0.04}, {"member": "cell 5, site 106", "note": "Its form is shallow in r²SCAN, and may ionise in a larger cell. Its form lies over another that a wider search found at its site. Its form is of a sort that in HSE06 is almost never as stable as charge +1, except in Ga-rich films with no In.", "r²SCAN": -0.03}, {"member": "cell 5, site 106, from a later search", "note": "Its form is of a sort that in HSE06 is almost never as stable as charge +1, except in Ga-rich films with no In.", "r²SCAN": -0.1}, {"member": "cell 5, site 132", "note": "Its form is shallow in r²SCAN, and may ionise in a larger cell. Its form lies over another that a wider search found at its site. Its form is of a sort that in HSE06 is almost never as stable as charge +1, except in Ga-rich films with no In.", "r²SCAN": -0.19}, {"member": "cell 5, site 132, from a later search", "note": "Its form is shallow in r²SCAN, and may ionise in a larger cell. Its form lies over another that a wider search found at its site. Its form is of a sort that in HSE06 is almost never as stable as charge +1, except in Ga-rich films with no In.", "r²SCAN": -0.11}, {"member": "cell 6, site 124", "note": "Its form is shallow in r²SCAN, and may ionise in a larger cell. Its form lies over another that a wider search found at its site. Its form is of a sort that in HSE06 is almost never as stable as charge +1, except in Ga-rich films with no In.", "r²SCAN": 0.09}, {"member": "cell 6, site 124, from a later search", "note": "Its form lies over another that a wider search found at its site. Its form is of a sort that in HSE06 is almost never as stable as charge +1, except in Ga-rich films with no In.", "r²SCAN": -0.11}, {"member": "cell 6, site 73", "note": "Its form is shallow in r²SCAN, and may ionise in a larger cell. Its form is of a sort that in HSE06 is almost never as stable as charge +1, except in Ga-rich films with no In.", "r²SCAN": -0.22}, {"member": "cell 6, site 96", "note": "Its form is shallow in r²SCAN, and may ionise in a larger cell. Its form is of a sort that in HSE06 is almost never as stable as charge +1, except in Ga-rich films with no In."}, {"member": "cell 7, site 102", "note": "Its form lies over another that a wider search found at its site. Its form is of a sort that in HSE06 is almost never as stable as charge +1, except in Ga-rich films with no In.", "r²SCAN": -0.18}, {"member": "cell 7, site 102, from a later search", "note": "Its form is of a sort that in HSE06 is almost never as stable as charge +1, except in Ga-rich films with no In.", "r²SCAN": -0.19}, {"member": "cell 7, site 73", "note": "Its form is of a sort that in HSE06 is almost never as stable as charge +1, except in Ga-rich films with no In.", "r²SCAN": -0.18}, {"member": "cell 7, site 91", "note": "Its form lies over another that a wider search found at its site. Its form is of a sort that in HSE06 is almost never as stable as charge +1, except in Ga-rich films with no In.", "r²SCAN": -0.01}, {"member": "cell 8, site 103", "note": "Its form is shallow in r²SCAN, and may ionise in a larger cell. Its form is of a sort that in HSE06 is almost never as stable as charge +1, except in Ga-rich films with no In.", "r²SCAN": -0.17}, {"member": "cell 8, site 132", "note": "Its form lies over another that a wider search found at its site. Its form is of a sort that in HSE06 is almost never as stable as charge +1, except in Ga-rich films with no In.", "r²SCAN": -0.15}, {"member": "cell 8, site 78", "note": "Its form lies over another that a wider search found at its site. Its form is of a sort that in HSE06 is almost never as stable as charge +1, except in Ga-rich films with no In.", "r²SCAN": -0.07}, {"member": "cell 8, site 78, from a later search", "note": "Its form is shallow in r²SCAN, and may ionise in a larger cell. Its form lies over another that a wider search found at its site. Its form is of a sort that in HSE06 is almost never as stable as charge +1, except in Ga-rich films with no In.", "r²SCAN": -0.11}]}, {"quantity": "the change from the perfect film in the number of the cell's O with an initial-state shift of over +0.8 eV at charge −1 (with two electrons trapped on metals)", "methods_and_checks": ["Plane-wave PAW DFT in VASP 6.6.1, with the potentials In_d, Ga_d_GW, Zn, O and H, at 450 eV, in a periodic amorphous cell of about 72 metal atoms, made self-consistent at the one k-point (¼, ¼, ¼). Each run begins with a rough one in PBEsol, which in a charged cell gives a BRMIX warning, as it starts from neutral atoms. Every run is a single point at a structure that r²SCAN relaxed in our DFT code, in a cell that a learned potential had quenched. A defect's structure is a minimum from a search about one site. It needn't be the lowest there, nor its charge the stable one. The cell has one defect for about 100 O, and a uniform background cancels any charge. Its O are matched to the perfect film's by the least movement, which also names any vacant site, and a distance from the defect is from the nearest of that site and its H. r²SCAN and LAK are meta-GGAs, and HSE06 is a screened hybrid. A shift is a core electron's binding energy, as XPS sees it, less its element's mean in the perfect cell. An initial-state shift has no hole, and is that of the depth of r²SCAN's 1s level, for the metals too. A shift with the hole comes from the cost in total energy of taking an electron from one atom's O 1s, In 3d, Ga 2p or Zn 2p shell and out of the cell, while the valence electrons relax, without spin, and the atoms and the other core electrons are held. That cost less the 1s level's depth is set against its mean over eight O, or two atoms of that metal, drawn at random from the perfect cell, and the difference is added to the initial-state shift. A defect's cell is aligned with the perfect one on the levels of the half of the atoms that lie furthest from the defect. The atoms described are any hydroxyl's O, the nearest metal to any H on metal and, where electrons are trapped, the nearby metal or pair of metals whose spheres gain most s electrons in r²SCAN. Beside an H, those must also match the metals that hold the electrons in our DFT code. If that leaves no O or no metal, the most changed one is added, which is that within 4 Å whose 1s level the defect moves most, up or down. In, Ga and Zn count as bonded to O within 2.65, 2.35 and 2.5 Å, and to H within 2.45, 2.2 and 2.25, and H to O within 1.3. An initial-state shift can have the wrong sign beside a defect: in our first 450 or so defects, r²SCAN's hole added 0.4 to 1.0 eV at a hydroxyl, and took 0.3 to 1.0 eV from a metal with trapped electrons, 0.2 ± 0.1 from a hydride's metal and 0.1 ± 0.2 from an O beside a vacancy. Beside a charged defect that was alone, with no free carriers, the shifts would be roughly 0.2 eV higher for each positive charge and lower for each negative one, which can be 100% of them, and that isn't added. The few drawn atoms leave the zero of the shifts with a hole unsure by about 0.04 eV, or 8% of a shift of 0.5 eV. In five defects' cells, a cutoff of 600 eV or four k-points moved r²SCAN's shifts by at most 0.01 eV, or 2% of their mean size. Between gases, such shifts were within about 5% of those of PySCF with all electrons, though each metal had only two or three gases. No larger cell was tried, and no second code has repeated a film. Against hydroxyls' measured O 1s shifts in eight crystalline hydroxides and oxyhydroxides, r²SCAN's were 14% (0.16 eV) off on average, mostly too small, which passes our bar of 25%. LAK's and HSE06's were 12% off. In amorphous InGaZnO₄, ZnGa₂O₄ and ZnAl₂O₄, seven separations of O 1s from a metal's line, less the same in that metal's own oxide, were 92% (0.23 eV) off in r²SCAN, which misses that bar, though the sources themselves scatter by 0.1 to 0.3 eV. The shifts of metal–metal bonds in GaSe and InSe had the right sign and were 33% too small, but are too few for a test. No shift at a vacancy or a hydride was checked."], "members": [{"member": "cell 1, site 138", "note": "Its form leaves a lasting rearrangement of the film. Its form is of a sort that in HSE06 is almost never as stable as charge +1, except in Ga-rich films with no In.", "r²SCAN": -1.0}, {"member": "cell 1, site 139", "note": "Its form is shallow in r²SCAN, and may ionise in a larger cell. Its form is of a sort that in HSE06 is almost never as stable as charge +1, except in Ga-rich films with no In.", "r²SCAN": -1.0}, {"member": "cell 1, site 88", "note": "Its form is shallow in r²SCAN, and may ionise in a larger cell. Its form lies over another that a wider search found at its site. Its form is of a sort that in HSE06 is almost never as stable as charge +1, except in Ga-rich films with no In.", "r²SCAN": -2.0}, {"member": "cell 2, site 127", "note": "Its form lies over another that a wider search found at its site. Its form is of a sort that in HSE06 is almost never as stable as charge +1, except in Ga-rich films with no In.", "r²SCAN": 1.0}, {"member": "cell 2, site 146", "note": "Its form is of a sort that in HSE06 is almost never as stable as charge +1, except in Ga-rich films with no In.", "r²SCAN": 1.0}, {"member": "cell 2, site 80", "note": "Its form is shallow in r²SCAN, and may ionise in a larger cell. Its form lies over another that a wider search found at its site. Its form is of a sort that in HSE06 is almost never as stable as charge +1, except in Ga-rich films with no In.", "r²SCAN": 1.0}, {"member": "cell 2, site 80, from a later search", "note": "Its form is of a sort that in HSE06 is almost never as stable as charge +1, except in Ga-rich films with no In.", "r²SCAN": 0.0}, {"member": "cell 3, site 112", "note": "Its form is of a sort that in HSE06 is almost never as stable as charge +1, except in Ga-rich films with no In.", "r²SCAN": 0.0}, {"member": "cell 3, site 120", "note": "Its form is shallow in r²SCAN, and may ionise in a larger cell. Its form is of a sort that in HSE06 is almost never as stable as charge +1, except in Ga-rich films with no In.", "r²SCAN": 0.0}, {"member": "cell 3, site 127", "note": "Its form is shallow in r²SCAN, and may ionise in a larger cell. Its form lies over another that a wider search found at its site. Its form is of a sort that in HSE06 is almost never as stable as charge +1, except in Ga-rich films with no In.", "r²SCAN": 0.0}, {"member": "cell 4, site 108", "note": "Its form lies over another that a wider search found at its site. Its form is of a sort that in HSE06 is almost never as stable as charge +1, except in Ga-rich films with no In.", "r²SCAN": 0.0}, {"member": "cell 4, site 70", "note": "Its form is of a sort that in HSE06 is almost never as stable as charge +1, except in Ga-rich films with no In.", "r²SCAN": -2.0}, {"member": "cell 4, site 91", "note": "Its form leaves a lasting rearrangement of the film. Its form lies over another that a wider search found at its site. Its form is of a sort that in HSE06 is almost never as stable as charge +1, except in Ga-rich films with no In. Its form relaxes to another structure in HSE06.", "r²SCAN": -1.0}, {"member": "cell 4, site 91, from a later search", "note": "Its form is shallow in r²SCAN, and may ionise in a larger cell. Its form is of a sort that in HSE06 is almost never as stable as charge +1, except in Ga-rich films with no In.", "r²SCAN": 1.0}, {"member": "cell 5, site 100", "note": "Its form is of a sort that in HSE06 is almost never as stable as charge +1, except in Ga-rich films with no In.", "r²SCAN": -1.0}, {"member": "cell 5, site 106", "note": "Its form is shallow in r²SCAN, and may ionise in a larger cell. Its form lies over another that a wider search found at its site. Its form is of a sort that in HSE06 is almost never as stable as charge +1, except in Ga-rich films with no In.", "r²SCAN": -1.0}, {"member": "cell 5, site 106, from a later search", "note": "Its form is of a sort that in HSE06 is almost never as stable as charge +1, except in Ga-rich films with no In.", "r²SCAN": 0.0}, {"member": "cell 5, site 132", "note": "Its form is shallow in r²SCAN, and may ionise in a larger cell. Its form lies over another that a wider search found at its site. Its form is of a sort that in HSE06 is almost never as stable as charge +1, except in Ga-rich films with no In.", "r²SCAN": 0.0}, {"member": "cell 5, site 132, from a later search", "note": "Its form is shallow in r²SCAN, and may ionise in a larger cell. Its form lies over another that a wider search found at its site. Its form is of a sort that in HSE06 is almost never as stable as charge +1, except in Ga-rich films with no In.", "r²SCAN": -1.0}, {"member": "cell 6, site 124", "note": "Its form is shallow in r²SCAN, and may ionise in a larger cell. Its form lies over another that a wider search found at its site. Its form is of a sort that in HSE06 is almost never as stable as charge +1, except in Ga-rich films with no In.", "r²SCAN": -1.0}, {"member": "cell 6, site 124, from a later search", "note": "Its form lies over another that a wider search found at its site. Its form is of a sort that in HSE06 is almost never as stable as charge +1, except in Ga-rich films with no In.", "r²SCAN": -1.0}, {"member": "cell 6, site 73", "note": "Its form is shallow in r²SCAN, and may ionise in a larger cell. Its form is of a sort that in HSE06 is almost never as stable as charge +1, except in Ga-rich films with no In.", "r²SCAN": -3.0}, {"member": "cell 6, site 96", "note": "Its form is shallow in r²SCAN, and may ionise in a larger cell. Its form is of a sort that in HSE06 is almost never as stable as charge +1, except in Ga-rich films with no In.", "r²SCAN": -1.0}, {"member": "cell 7, site 102", "note": "Its form lies over another that a wider search found at its site. Its form is of a sort that in HSE06 is almost never as stable as charge +1, except in Ga-rich films with no In.", "r²SCAN": 0.0}, {"member": "cell 7, site 102, from a later search", "note": "Its form is of a sort that in HSE06 is almost never as stable as charge +1, except in Ga-rich films with no In.", "r²SCAN": 0.0}, {"member": "cell 7, site 73", "note": "Its form is of a sort that in HSE06 is almost never as stable as charge +1, except in Ga-rich films with no In.", "r²SCAN": 0.0}, {"member": "cell 7, site 91", "note": "Its form lies over another that a wider search found at its site. Its form is of a sort that in HSE06 is almost never as stable as charge +1, except in Ga-rich films with no In.", "r²SCAN": 0.0}, {"member": "cell 8, site 103", "note": "Its form is shallow in r²SCAN, and may ionise in a larger cell. Its form is of a sort that in HSE06 is almost never as stable as charge +1, except in Ga-rich films with no In.", "r²SCAN": 0.0}, {"member": "cell 8, site 132", "note": "Its form lies over another that a wider search found at its site. Its form is of a sort that in HSE06 is almost never as stable as charge +1, except in Ga-rich films with no In.", "r²SCAN": 0.0}, {"member": "cell 8, site 78", "note": "Its form lies over another that a wider search found at its site. Its form is of a sort that in HSE06 is almost never as stable as charge +1, except in Ga-rich films with no In.", "r²SCAN": 3.0}, {"member": "cell 8, site 78, from a later search", "note": "Its form is shallow in r²SCAN, and may ionise in a larger cell. Its form lies over another that a wider search found at its site. Its form is of a sort that in HSE06 is almost never as stable as charge +1, except in Ga-rich films with no In.", "r²SCAN": 0.0}]}, {"quantity": "the change from the perfect film in the mean initial-state shift of the O within 4 Å of the defect at charge +1, in eV", "methods_and_checks": ["Plane-wave PAW DFT in VASP 6.6.1, with the potentials In_d, Ga_d_GW, Zn, O and H, at 450 eV, in a periodic amorphous cell of about 72 metal atoms, made self-consistent at the one k-point (¼, ¼, ¼). Each run begins with a rough one in PBEsol, which in a charged cell gives a BRMIX warning, as it starts from neutral atoms. Every run is a single point at a structure that r²SCAN relaxed in our DFT code, in a cell that a learned potential had quenched. A defect's structure is a minimum from a search about one site. It needn't be the lowest there, nor its charge the stable one. The cell has one defect for about 100 O, and a uniform background cancels any charge. Its O are matched to the perfect film's by the least movement, which also names any vacant site, and a distance from the defect is from the nearest of that site and its H. r²SCAN and LAK are meta-GGAs, and HSE06 is a screened hybrid. A shift is a core electron's binding energy, as XPS sees it, less its element's mean in the perfect cell. An initial-state shift has no hole, and is that of the depth of r²SCAN's 1s level, for the metals too. A shift with the hole comes from the cost in total energy of taking an electron from one atom's O 1s, In 3d, Ga 2p or Zn 2p shell and out of the cell, while the valence electrons relax, without spin, and the atoms and the other core electrons are held. That cost less the 1s level's depth is set against its mean over eight O, or two atoms of that metal, drawn at random from the perfect cell, and the difference is added to the initial-state shift. A defect's cell is aligned with the perfect one on the levels of the half of the atoms that lie furthest from the defect. The atoms described are any hydroxyl's O, the nearest metal to any H on metal and, where electrons are trapped, the nearby metal or pair of metals whose spheres gain most s electrons in r²SCAN. Beside an H, those must also match the metals that hold the electrons in our DFT code. If that leaves no O or no metal, the most changed one is added, which is that within 4 Å whose 1s level the defect moves most, up or down. In, Ga and Zn count as bonded to O within 2.65, 2.35 and 2.5 Å, and to H within 2.45, 2.2 and 2.25, and H to O within 1.3. An initial-state shift can have the wrong sign beside a defect: in our first 450 or so defects, r²SCAN's hole added 0.4 to 1.0 eV at a hydroxyl, and took 0.3 to 1.0 eV from a metal with trapped electrons, 0.2 ± 0.1 from a hydride's metal and 0.1 ± 0.2 from an O beside a vacancy. Beside a charged defect that was alone, with no free carriers, the shifts would be roughly 0.2 eV higher for each positive charge and lower for each negative one, which can be 100% of them, and that isn't added. The few drawn atoms leave the zero of the shifts with a hole unsure by about 0.04 eV, or 8% of a shift of 0.5 eV. In five defects' cells, a cutoff of 600 eV or four k-points moved r²SCAN's shifts by at most 0.01 eV, or 2% of their mean size. Between gases, such shifts were within about 5% of those of PySCF with all electrons, though each metal had only two or three gases. No larger cell was tried, and no second code has repeated a film. Against hydroxyls' measured O 1s shifts in eight crystalline hydroxides and oxyhydroxides, r²SCAN's were 14% (0.16 eV) off on average, mostly too small, which passes our bar of 25%. LAK's and HSE06's were 12% off. In amorphous InGaZnO₄, ZnGa₂O₄ and ZnAl₂O₄, seven separations of O 1s from a metal's line, less the same in that metal's own oxide, were 92% (0.23 eV) off in r²SCAN, which misses that bar, though the sources themselves scatter by 0.1 to 0.3 eV. The shifts of metal–metal bonds in GaSe and InSe had the right sign and were 33% too small, but are too few for a test. No shift at a vacancy or a hydride was checked."], "members": [{"member": "cell 1, site 138", "r²SCAN": -0.03}, {"member": "cell 1, site 139", "note": "Its form leaves a lasting rearrangement of the film."}, {"member": "cell 1, site 88", "r²SCAN": 0.12}, {"member": "cell 2, site 127", "r²SCAN": 0.1}, {"member": "cell 2, site 146", "r²SCAN": 0.21}, {"member": "cell 2, site 80", "r²SCAN": 0.18}, {"member": "cell 3, site 112"}, {"member": "cell 3, site 120", "r²SCAN": 0.15}, {"member": "cell 3, site 127", "r²SCAN": 0.2}, {"member": "cell 4, site 108", "note": "Its form leaves a lasting rearrangement of the film.", "r²SCAN": -0.07}, {"member": "cell 4, site 70", "r²SCAN": 0.03}, {"member": "cell 4, site 91", "note": "Its form leaves a lasting rearrangement of the film.", "r²SCAN": 0.16}, {"member": "cell 5, site 100", "r²SCAN": 0.03}, {"member": "cell 5, site 106", "r²SCAN": 0.08}, {"member": "cell 5, site 132", "r²SCAN": 0.19}, {"member": "cell 6, site 124", "r²SCAN": 0.08}, {"member": "cell 6, site 73", "r²SCAN": 0.07}, {"member": "cell 6, site 96"}, {"member": "cell 7, site 102", "r²SCAN": 0.03}, {"member": "cell 7, site 73", "r²SCAN": 0.07}, {"member": "cell 7, site 91", "r²SCAN": 0.15}, {"member": "cell 8, site 103", "r²SCAN": 0.17}, {"member": "cell 8, site 132", "note": "Its form leaves a lasting rearrangement of the film.", "r²SCAN": -0.02}, {"member": "cell 8, site 78", "r²SCAN": 0.11}]}, {"quantity": "the change from the perfect film in the number of the cell's O with an initial-state shift of over +0.8 eV at charge +1", "methods_and_checks": ["Plane-wave PAW DFT in VASP 6.6.1, with the potentials In_d, Ga_d_GW, Zn, O and H, at 450 eV, in a periodic amorphous cell of about 72 metal atoms, made self-consistent at the one k-point (¼, ¼, ¼). Each run begins with a rough one in PBEsol, which in a charged cell gives a BRMIX warning, as it starts from neutral atoms. Every run is a single point at a structure that r²SCAN relaxed in our DFT code, in a cell that a learned potential had quenched. A defect's structure is a minimum from a search about one site. It needn't be the lowest there, nor its charge the stable one. The cell has one defect for about 100 O, and a uniform background cancels any charge. Its O are matched to the perfect film's by the least movement, which also names any vacant site, and a distance from the defect is from the nearest of that site and its H. r²SCAN and LAK are meta-GGAs, and HSE06 is a screened hybrid. A shift is a core electron's binding energy, as XPS sees it, less its element's mean in the perfect cell. An initial-state shift has no hole, and is that of the depth of r²SCAN's 1s level, for the metals too. A shift with the hole comes from the cost in total energy of taking an electron from one atom's O 1s, In 3d, Ga 2p or Zn 2p shell and out of the cell, while the valence electrons relax, without spin, and the atoms and the other core electrons are held. That cost less the 1s level's depth is set against its mean over eight O, or two atoms of that metal, drawn at random from the perfect cell, and the difference is added to the initial-state shift. A defect's cell is aligned with the perfect one on the levels of the half of the atoms that lie furthest from the defect. The atoms described are any hydroxyl's O, the nearest metal to any H on metal and, where electrons are trapped, the nearby metal or pair of metals whose spheres gain most s electrons in r²SCAN. Beside an H, those must also match the metals that hold the electrons in our DFT code. If that leaves no O or no metal, the most changed one is added, which is that within 4 Å whose 1s level the defect moves most, up or down. In, Ga and Zn count as bonded to O within 2.65, 2.35 and 2.5 Å, and to H within 2.45, 2.2 and 2.25, and H to O within 1.3. An initial-state shift can have the wrong sign beside a defect: in our first 450 or so defects, r²SCAN's hole added 0.4 to 1.0 eV at a hydroxyl, and took 0.3 to 1.0 eV from a metal with trapped electrons, 0.2 ± 0.1 from a hydride's metal and 0.1 ± 0.2 from an O beside a vacancy. Beside a charged defect that was alone, with no free carriers, the shifts would be roughly 0.2 eV higher for each positive charge and lower for each negative one, which can be 100% of them, and that isn't added. The few drawn atoms leave the zero of the shifts with a hole unsure by about 0.04 eV, or 8% of a shift of 0.5 eV. In five defects' cells, a cutoff of 600 eV or four k-points moved r²SCAN's shifts by at most 0.01 eV, or 2% of their mean size. Between gases, such shifts were within about 5% of those of PySCF with all electrons, though each metal had only two or three gases. No larger cell was tried, and no second code has repeated a film. Against hydroxyls' measured O 1s shifts in eight crystalline hydroxides and oxyhydroxides, r²SCAN's were 14% (0.16 eV) off on average, mostly too small, which passes our bar of 25%. LAK's and HSE06's were 12% off. In amorphous InGaZnO₄, ZnGa₂O₄ and ZnAl₂O₄, seven separations of O 1s from a metal's line, less the same in that metal's own oxide, were 92% (0.23 eV) off in r²SCAN, which misses that bar, though the sources themselves scatter by 0.1 to 0.3 eV. The shifts of metal–metal bonds in GaSe and InSe had the right sign and were 33% too small, but are too few for a test. No shift at a vacancy or a hydride was checked."], "members": [{"member": "cell 1, site 138", "r²SCAN": 0.0}, {"member": "cell 1, site 139", "note": "Its form leaves a lasting rearrangement of the film.", "r²SCAN": 0.0}, {"member": "cell 1, site 88", "r²SCAN": 1.0}, {"member": "cell 2, site 127", "r²SCAN": 2.0}, {"member": "cell 2, site 146", "r²SCAN": 3.0}, {"member": "cell 2, site 80", "r²SCAN": 1.0}, {"member": "cell 3, site 112", "r²SCAN": 1.0}, {"member": "cell 3, site 120", "r²SCAN": 0.0}, {"member": "cell 3, site 127", "r²SCAN": 1.0}, {"member": "cell 4, site 108", "note": "Its form leaves a lasting rearrangement of the film.", "r²SCAN": 1.0}, {"member": "cell 4, site 70", "r²SCAN": 1.0}, {"member": "cell 4, site 91", "note": "Its form leaves a lasting rearrangement of the film.", "r²SCAN": 0.0}, {"member": "cell 5, site 100", "r²SCAN": 2.0}, {"member": "cell 5, site 106", "r²SCAN": 0.0}, {"member": "cell 5, site 132", "r²SCAN": 0.0}, {"member": "cell 6, site 124", "r²SCAN": 0.0}, {"member": "cell 6, site 73", "r²SCAN": 1.0}, {"member": "cell 6, site 96", "r²SCAN": 0.0}, {"member": "cell 7, site 102", "r²SCAN": 0.0}, {"member": "cell 7, site 73", "r²SCAN": 0.0}, {"member": "cell 7, site 91", "r²SCAN": 0.0}, {"member": "cell 8, site 103", "r²SCAN": 2.0}, {"member": "cell 8, site 132", "note": "Its form leaves a lasting rearrangement of the film.", "r²SCAN": 2.0}, {"member": "cell 8, site 78", "r²SCAN": 0.0}]}, {"quantity": "the Ga 2p shift of the nearest metal to an H on metal at charge +1, with the hole, in eV", "methods_and_checks": ["Plane-wave PAW DFT in VASP 6.6.1, with the potentials In_d, Ga_d_GW, Zn, O and H, at 450 eV, in a periodic amorphous cell of about 72 metal atoms, made self-consistent at the one k-point (¼, ¼, ¼). Each run begins with a rough one in PBEsol, which in a charged cell gives a BRMIX warning, as it starts from neutral atoms. Every run is a single point at a structure that r²SCAN relaxed in our DFT code, in a cell that a learned potential had quenched. A defect's structure is a minimum from a search about one site. It needn't be the lowest there, nor its charge the stable one. The cell has one defect for about 100 O, and a uniform background cancels any charge. Its O are matched to the perfect film's by the least movement, which also names any vacant site, and a distance from the defect is from the nearest of that site and its H. r²SCAN and LAK are meta-GGAs, and HSE06 is a screened hybrid. A shift is a core electron's binding energy, as XPS sees it, less its element's mean in the perfect cell. An initial-state shift has no hole, and is that of the depth of r²SCAN's 1s level, for the metals too. A shift with the hole comes from the cost in total energy of taking an electron from one atom's O 1s, In 3d, Ga 2p or Zn 2p shell and out of the cell, while the valence electrons relax, without spin, and the atoms and the other core electrons are held. That cost less the 1s level's depth is set against its mean over eight O, or two atoms of that metal, drawn at random from the perfect cell, and the difference is added to the initial-state shift. A defect's cell is aligned with the perfect one on the levels of the half of the atoms that lie furthest from the defect. The atoms described are any hydroxyl's O, the nearest metal to any H on metal and, where electrons are trapped, the nearby metal or pair of metals whose spheres gain most s electrons in r²SCAN. Beside an H, those must also match the metals that hold the electrons in our DFT code. If that leaves no O or no metal, the most changed one is added, which is that within 4 Å whose 1s level the defect moves most, up or down. In, Ga and Zn count as bonded to O within 2.65, 2.35 and 2.5 Å, and to H within 2.45, 2.2 and 2.25, and H to O within 1.3. An initial-state shift can have the wrong sign beside a defect: in our first 450 or so defects, r²SCAN's hole added 0.4 to 1.0 eV at a hydroxyl, and took 0.3 to 1.0 eV from a metal with trapped electrons, 0.2 ± 0.1 from a hydride's metal and 0.1 ± 0.2 from an O beside a vacancy. Beside a charged defect that was alone, with no free carriers, the shifts would be roughly 0.2 eV higher for each positive charge and lower for each negative one, which can be 100% of them, and that isn't added. The few drawn atoms leave the zero of the shifts with a hole unsure by about 0.04 eV, or 8% of a shift of 0.5 eV. In five defects' cells, a cutoff of 600 eV or four k-points moved r²SCAN's shifts by at most 0.01 eV, or 2% of their mean size. Between gases, such shifts were within about 5% of those of PySCF with all electrons, though each metal had only two or three gases. No larger cell was tried, and no second code has repeated a film. Against hydroxyls' measured O 1s shifts in eight crystalline hydroxides and oxyhydroxides, r²SCAN's were 14% (0.16 eV) off on average, mostly too small, which passes our bar of 25%. LAK's and HSE06's were 12% off. In amorphous InGaZnO₄, ZnGa₂O₄ and ZnAl₂O₄, seven separations of O 1s from a metal's line, less the same in that metal's own oxide, were 92% (0.23 eV) off in r²SCAN, which misses that bar, though the sources themselves scatter by 0.1 to 0.3 eV. The shifts of metal–metal bonds in GaSe and InSe had the right sign and were 33% too small, but are too few for a test. No shift at a vacancy or a hydride was checked."], "members": [{"member": "cell 1, site 138, Ga 15 (3 O and 1 H)", "r²SCAN": -0.19, "LAK": -0.2, "HSE06": -0.2}, {"member": "cell 1, site 139, Ga 9 (3 O and 1 H)", "note": "Its form leaves a lasting rearrangement of the film.", "r²SCAN": 0.21, "LAK": 0.22, "HSE06": 0.19}, {"member": "cell 1, site 88, Ga 26 (3 O and 1 H)", "r²SCAN": -0.12, "LAK": -0.11}, {"member": "cell 2, site 146, Ga 8 (3 O and 1 H)", "r²SCAN": 0.46, "LAK": 0.48, "HSE06": 0.47}, {"member": "cell 2, site 80, Ga 7 (3 O and 1 H)", "r²SCAN": 0.39, "HSE06": 0.42}, {"member": "cell 3, site 120, Ga 8 (3 O and 1 H)", "LAK": 0.45, "HSE06": 0.44}, {"member": "cell 4, site 108, Ga 20 (3 O and 1 H)", "note": "Its form leaves a lasting rearrangement of the film.", "r²SCAN": 0.39, "LAK": 0.38, "HSE06": 0.44}, {"member": "cell 4, site 70, Ga 22 (3 O and 1 H)", "r²SCAN": -0.03, "LAK": -0.06, "HSE06": -0.03}, {"member": "cell 5, site 106, Ga 24 (3 O and 1 H)", "r²SCAN": 0.06, "LAK": 0.05, "HSE06": 0.05}, {"member": "cell 6, site 124, Ga 7 (3 O and 1 H)", "LAK": -0.16}, {"member": "cell 6, site 73, Ga 16 (3 O and 1 H)", "r²SCAN": 0.54, "LAK": 0.56, "HSE06": 0.58}, {"member": "cell 8, site 103, Ga 16 (3 O and 1 H)", "LAK": 0.09, "HSE06": 0.16}, {"member": "cell 8, site 78, Ga 13 (3 O and 1 H)", "r²SCAN": 0.23, "LAK": 0.23, "HSE06": 0.25}]}, {"quantity": "the O 1s shift of the most changed O within 4 Å at charge −1 (with two electrons trapped on metals), with the hole, in eV", "methods_and_checks": ["Plane-wave PAW DFT in VASP 6.6.1, with the potentials In_d, Ga_d_GW, Zn, O and H, at 450 eV, in a periodic amorphous cell of about 72 metal atoms, made self-consistent at the one k-point (¼, ¼, ¼). Each run begins with a rough one in PBEsol, which in a charged cell gives a BRMIX warning, as it starts from neutral atoms. Every run is a single point at a structure that r²SCAN relaxed in our DFT code, in a cell that a learned potential had quenched. A defect's structure is a minimum from a search about one site. It needn't be the lowest there, nor its charge the stable one. The cell has one defect for about 100 O, and a uniform background cancels any charge. Its O are matched to the perfect film's by the least movement, which also names any vacant site, and a distance from the defect is from the nearest of that site and its H. r²SCAN and LAK are meta-GGAs, and HSE06 is a screened hybrid. A shift is a core electron's binding energy, as XPS sees it, less its element's mean in the perfect cell. An initial-state shift has no hole, and is that of the depth of r²SCAN's 1s level, for the metals too. A shift with the hole comes from the cost in total energy of taking an electron from one atom's O 1s, In 3d, Ga 2p or Zn 2p shell and out of the cell, while the valence electrons relax, without spin, and the atoms and the other core electrons are held. That cost less the 1s level's depth is set against its mean over eight O, or two atoms of that metal, drawn at random from the perfect cell, and the difference is added to the initial-state shift. A defect's cell is aligned with the perfect one on the levels of the half of the atoms that lie furthest from the defect. The atoms described are any hydroxyl's O, the nearest metal to any H on metal and, where electrons are trapped, the nearby metal or pair of metals whose spheres gain most s electrons in r²SCAN. Beside an H, those must also match the metals that hold the electrons in our DFT code. If that leaves no O or no metal, the most changed one is added, which is that within 4 Å whose 1s level the defect moves most, up or down. In, Ga and Zn count as bonded to O within 2.65, 2.35 and 2.5 Å, and to H within 2.45, 2.2 and 2.25, and H to O within 1.3. An initial-state shift can have the wrong sign beside a defect: in our first 450 or so defects, r²SCAN's hole added 0.4 to 1.0 eV at a hydroxyl, and took 0.3 to 1.0 eV from a metal with trapped electrons, 0.2 ± 0.1 from a hydride's metal and 0.1 ± 0.2 from an O beside a vacancy. Beside a charged defect that was alone, with no free carriers, the shifts would be roughly 0.2 eV higher for each positive charge and lower for each negative one, which can be 100% of them, and that isn't added. The few drawn atoms leave the zero of the shifts with a hole unsure by about 0.04 eV, or 8% of a shift of 0.5 eV. In five defects' cells, a cutoff of 600 eV or four k-points moved r²SCAN's shifts by at most 0.01 eV, or 2% of their mean size. Between gases, such shifts were within about 5% of those of PySCF with all electrons, though each metal had only two or three gases. No larger cell was tried, and no second code has repeated a film. Against hydroxyls' measured O 1s shifts in eight crystalline hydroxides and oxyhydroxides, r²SCAN's were 14% (0.16 eV) off on average, mostly too small, which passes our bar of 25%. LAK's and HSE06's were 12% off. In amorphous InGaZnO₄, ZnGa₂O₄ and ZnAl₂O₄, seven separations of O 1s from a metal's line, less the same in that metal's own oxide, were 92% (0.23 eV) off in r²SCAN, which misses that bar, though the sources themselves scatter by 0.1 to 0.3 eV. The shifts of metal–metal bonds in GaSe and InSe had the right sign and were 33% too small, but are too few for a test. No shift at a vacancy or a hydride was checked."], "members": [{"member": "cell 1, site 138, O 123 (Zn4)", "note": "Its form leaves a lasting rearrangement of the film. Its form is of a sort that in HSE06 is almost never as stable as charge +1, except in Ga-rich films with no In.", "r²SCAN": -0.18, "LAK": -0.19, "HSE06": -0.22}, {"member": "cell 1, site 139, O 145 (Zn3)", "note": "Its form is shallow in r²SCAN, and may ionise in a larger cell. Its form is of a sort that in HSE06 is almost never as stable as charge +1, except in Ga-rich films with no In.", "r²SCAN": -0.19, "LAK": -0.18, "HSE06": -0.2}, {"member": "cell 1, site 88, O 91 (Ga2Zn2)", "note": "Its form is shallow in r²SCAN, and may ionise in a larger cell. Its form lies over another that a wider search found at its site. Its form is of a sort that in HSE06 is almost never as stable as charge +1, except in Ga-rich films with no In.", "r²SCAN": -0.01, "LAK": -0.02, "HSE06": 0.0}, {"member": "cell 2, site 127, O 119 (Ga2Zn)", "note": "Its form lies over another that a wider search found at its site. Its form is of a sort that in HSE06 is almost never as stable as charge +1, except in Ga-rich films with no In.", "r²SCAN": 0.18, "LAK": 0.18, "HSE06": 0.2}, {"member": "cell 2, site 146, O 70 (InZn2)", "note": "Its form is of a sort that in HSE06 is almost never as stable as charge +1, except in Ga-rich films with no In.", "r²SCAN": -0.67, "LAK": -0.71, "HSE06": -0.68}, {"member": "cell 2, site 80, O 70 (InZn3)", "note": "Its form is shallow in r²SCAN, and may ionise in a larger cell. Its form lies over another that a wider search found at its site. Its form is of a sort that in HSE06 is almost never as stable as charge +1, except in Ga-rich films with no In.", "r²SCAN": -1.02, "LAK": -1.1, "HSE06": -1.16}, {"note": "Its form is of a sort that in HSE06 is almost never as stable as charge +1, except in Ga-rich films with no In.", "r²SCAN": -0.36, "LAK": -0.35, "HSE06": -0.39}, {"note": "Its form is of a sort that in HSE06 is almost never as stable as charge +1, except in Ga-rich films with no In.", "r²SCAN": -1.07, "LAK": -1.14, "HSE06": -1.17}, {"member": "cell 3, site 120, O 70 (In2Zn)", "note": "Its form is shallow in r²SCAN, and may ionise in a larger cell. Its form is of a sort that in HSE06 is almost never as stable as charge +1, except in Ga-rich films with no In.", "r²SCAN": -1.03, "LAK": -1.03, "HSE06": -1.09}, {"member": "cell 3, site 127, O 87 (InZn3)", "note": "Its form is shallow in r²SCAN, and may ionise in a larger cell. Its form lies over another that a wider search found at its site. Its form is of a sort that in HSE06 is almost never as stable as charge +1, except in Ga-rich films with no In.", "r²SCAN": -0.45, "LAK": -0.49, "HSE06": -0.5}, {"member": "cell 4, site 108, O 123 (GaZn2)", "note": "Its form lies over another that a wider search found at its site. Its form is of a sort that in HSE06 is almost never as stable as charge +1, except in Ga-rich films with no In.", "r²SCAN": -0.37, "LAK": -0.37, "HSE06": -0.39}, {"member": "cell 4, site 70, O 139 (InGaZn2)", "note": "Its form is of a sort that in HSE06 is almost never as stable as charge +1, except in Ga-rich films with no In.", "r²SCAN": -0.06, "LAK": -0.07, "HSE06": -0.09}, {"member": "cell 4, site 91, O 89 (InGaZn2)", "note": "Its form leaves a lasting rearrangement of the film. Its form lies over another that a wider search found at its site. Its form is of a sort that in HSE06 is almost never as stable as charge +1, except in Ga-rich films with no In. Its form relaxes to another structure in HSE06.", "r²SCAN": -0.34, "LAK": -0.37, "HSE06": -0.39}, {"member": "cell 4, site 91, from a later search, O 102 (InGaZn)", "note": "Its form is shallow in r²SCAN, and may ionise in a larger cell. Its form is of a sort that in HSE06 is almost never as stable as charge +1, except in Ga-rich films with no In.", "r²SCAN": -0.28, "LAK": -0.28, "HSE06": -0.28}, {"member": "cell 5, site 100, O 84 (GaZn3)", "note": "Its form is of a sort that in HSE06 is almost never as stable as charge +1, except in Ga-rich films with no In.", "r²SCAN": 0.0, "LAK": -0.03, "HSE06": -0.02}, {"member": "cell 5, site 106, O 126 (GaZn3)", "note": "Its form is shallow in r²SCAN, and may ionise in a larger cell. Its form lies over another that a wider search found at its site. Its form is of a sort that in HSE06 is almost never as stable as charge +1, except in Ga-rich films with no In.", "r²SCAN": -0.28, "LAK": -0.34, "HSE06": -0.35}, {"member": "cell 5, site 106, from a later search, O 86 (InGaZn)", "note": "Its form is of a sort that in HSE06 is almost never as stable as charge +1, except in Ga-rich films with no In.", "r²SCAN": -0.35, "LAK": -0.32, "HSE06": -0.37}, {"member": "cell 5, site 132, O 114 (Zn4)", "note": "Its form is shallow in r²SCAN, and may ionise in a larger cell. Its form lies over another that a wider search found at its site. Its form is of a sort that in HSE06 is almost never as stable as charge +1, except in Ga-rich films with no In.", "r²SCAN": -0.72, "LAK": -0.77, "HSE06": -0.8}, {"member": "cell 5, site 132, from a later search, O 82 (InGaZn2)", "note": "Its form is shallow in r²SCAN, and may ionise in a larger cell. Its form lies over another that a wider search found at its site. Its form is of a sort that in HSE06 is almost never as stable as charge +1, except in Ga-rich films with no In.", "r²SCAN": -1.27, "LAK": -1.34, "HSE06": -1.39}, {"member": "cell 6, site 124, O 132 (Zn4)", "note": "Its form is shallow in r²SCAN, and may ionise in a larger cell. Its form lies over another that a wider search found at its site. Its form is of a sort that in HSE06 is almost never as stable as charge +1, except in Ga-rich films with no In.", "r²SCAN": 0.01, "LAK": -0.04, "HSE06": -0.05}, {"member": "cell 6, site 124, from a later search, O 147 (GaZn2)", "note": "Its form lies over another that a wider search found at its site. Its form is of a sort that in HSE06 is almost never as stable as charge +1, except in Ga-rich films with no In.", "r²SCAN": -0.52, "LAK": -0.52, "HSE06": -0.53}, {"member": "cell 6, site 73, O 138 (Ga2Zn)", "note": "Its form is shallow in r²SCAN, and may ionise in a larger cell. Its form is of a sort that in HSE06 is almost never as stable as charge +1, except in Ga-rich films with no In.", "r²SCAN": -0.01, "LAK": -0.02, "HSE06": -0.02}, {"member": "cell 6, site 96, O 100 (In2Zn2)", "note": "Its form is shallow in r²SCAN, and may ionise in a larger cell. Its form is of a sort that in HSE06 is almost never as stable as charge +1, except in Ga-rich films with no In.", "r²SCAN": -0.86, "LAK": -0.93, "HSE06": -0.93}, {"member": "cell 7, site 102, O 107 (GaZn2)", "note": "Its form lies over another that a wider search found at its site. Its form is of a sort that in HSE06 is almost never as stable as charge +1, except in Ga-rich films with no In.", "r²SCAN": -0.47, "LAK": -0.49, "HSE06": -0.49}, {"member": "cell 7, site 102, from a later search, O 78 (Zn4)", "note": "Its form is of a sort that in HSE06 is almost never as stable as charge +1, except in Ga-rich films with no In.", "r²SCAN": -0.92, "LAK": -0.98, "HSE06": -0.95}, {"member": "cell 7, site 73, O 95 (Ga2Zn)", "note": "Its form is of a sort that in HSE06 is almost never as stable as charge +1, except in Ga-rich films with no In.", "r²SCAN": 0.05, "LAK": 0.07, "HSE06": 0.08}, {"member": "cell 7, site 91, O 116 (GaZn3)", "note": "Its form lies over another that a wider search found at its site. Its form is of a sort that in HSE06 is almost never as stable as charge +1, except in Ga-rich films with no In.", "r²SCAN": -0.37, "LAK": -0.44, "HSE06": -0.4}, {"member": "cell 8, site 103, O 129 (GaZn2)", "note": "Its form is shallow in r²SCAN, and may ionise in a larger cell. Its form is of a sort that in HSE06 is almost never as stable as charge +1, except in Ga-rich films with no In.", "r²SCAN": -0.69, "LAK": -0.68, "HSE06": -0.73}, {"member": "cell 8, site 132, O 124 (Zn3)", "note": "Its form lies over another that a wider search found at its site. Its form is of a sort that in HSE06 is almost never as stable as charge +1, except in Ga-rich films with no In.", "r²SCAN": -1.09, "LAK": -1.11, "HSE06": -1.17}, {"member": "cell 8, site 78, O 90 (Ga2Zn)", "note": "Its form lies over another that a wider search found at its site. Its form is of a sort that in HSE06 is almost never as stable as charge +1, except in Ga-rich films with no In.", "r²SCAN": -0.11, "LAK": -0.11, "HSE06": -0.12}, {"member": "cell 8, site 78, from a later search, O 87 (GaZn2)", "note": "Its form is shallow in r²SCAN, and may ionise in a larger cell. Its form lies over another that a wider search found at its site. Its form is of a sort that in HSE06 is almost never as stable as charge +1, except in Ga-rich films with no In.", "r²SCAN": -0.42, "LAK": -0.44, "HSE06": -0.45}], "agreement": {"margin": 0.05, "all methods": {"on_each_member's_sign": {"agree": 26, "disagree": 0, "too_close_to_tell": 5}, "on_each_pair's_order": {"agree": 415, "disagree": 0, "too_close_to_tell": 50}}, "LAK against r²SCAN": {"on_each_member's_sign": {"agree": 26, "disagree": 0, "too_close_to_tell": 5}, "on_each_pair's_order": {"agree": 416, "disagree": 0, "too_close_to_tell": 49}, "mean_difference": -0.0239, "mean_absolute_difference_as_percent_of_the_mean_size": 6.3, "mean_absolute_difference_in_changes_between_members_as_percent_of_their_mean_size": 7.9}, "HSE06 against r²SCAN": {"on_each_member's_sign": {"agree": 26, "disagree": 0, "too_close_to_tell": 5}, "on_each_pair's_order": {"agree": 420, "disagree": 0, "too_close_to_tell": 45}, "mean_difference": -0.0381, "mean_absolute_difference_as_percent_of_the_mean_size": 9.1, "mean_absolute_difference_in_changes_between_members_as_percent_of_their_mean_size": 9.5}}}, {"quantity": "the O 1s shift of the most changed O within 4 Å at charge +1, with the hole, in eV", "methods_and_checks": ["Plane-wave PAW DFT in VASP 6.6.1, with the potentials In_d, Ga_d_GW, Zn, O and H, at 450 eV, in a periodic amorphous cell of about 72 metal atoms, made self-consistent at the one k-point (¼, ¼, ¼). Each run begins with a rough one in PBEsol, which in a charged cell gives a BRMIX warning, as it starts from neutral atoms. Every run is a single point at a structure that r²SCAN relaxed in our DFT code, in a cell that a learned potential had quenched. A defect's structure is a minimum from a search about one site. It needn't be the lowest there, nor its charge the stable one. The cell has one defect for about 100 O, and a uniform background cancels any charge. Its O are matched to the perfect film's by the least movement, which also names any vacant site, and a distance from the defect is from the nearest of that site and its H. r²SCAN and LAK are meta-GGAs, and HSE06 is a screened hybrid. A shift is a core electron's binding energy, as XPS sees it, less its element's mean in the perfect cell. An initial-state shift has no hole, and is that of the depth of r²SCAN's 1s level, for the metals too. A shift with the hole comes from the cost in total energy of taking an electron from one atom's O 1s, In 3d, Ga 2p or Zn 2p shell and out of the cell, while the valence electrons relax, without spin, and the atoms and the other core electrons are held. That cost less the 1s level's depth is set against its mean over eight O, or two atoms of that metal, drawn at random from the perfect cell, and the difference is added to the initial-state shift. A defect's cell is aligned with the perfect one on the levels of the half of the atoms that lie furthest from the defect. The atoms described are any hydroxyl's O, the nearest metal to any H on metal and, where electrons are trapped, the nearby metal or pair of metals whose spheres gain most s electrons in r²SCAN. Beside an H, those must also match the metals that hold the electrons in our DFT code. If that leaves no O or no metal, the most changed one is added, which is that within 4 Å whose 1s level the defect moves most, up or down. In, Ga and Zn count as bonded to O within 2.65, 2.35 and 2.5 Å, and to H within 2.45, 2.2 and 2.25, and H to O within 1.3. An initial-state shift can have the wrong sign beside a defect: in our first 450 or so defects, r²SCAN's hole added 0.4 to 1.0 eV at a hydroxyl, and took 0.3 to 1.0 eV from a metal with trapped electrons, 0.2 ± 0.1 from a hydride's metal and 0.1 ± 0.2 from an O beside a vacancy. Beside a charged defect that was alone, with no free carriers, the shifts would be roughly 0.2 eV higher for each positive charge and lower for each negative one, which can be 100% of them, and that isn't added. The few drawn atoms leave the zero of the shifts with a hole unsure by about 0.04 eV, or 8% of a shift of 0.5 eV. In five defects' cells, a cutoff of 600 eV or four k-points moved r²SCAN's shifts by at most 0.01 eV, or 2% of their mean size. Between gases, such shifts were within about 5% of those of PySCF with all electrons, though each metal had only two or three gases. No larger cell was tried, and no second code has repeated a film. Against hydroxyls' measured O 1s shifts in eight crystalline hydroxides and oxyhydroxides, r²SCAN's were 14% (0.16 eV) off on average, mostly too small, which passes our bar of 25%. LAK's and HSE06's were 12% off. In amorphous InGaZnO₄, ZnGa₂O₄ and ZnAl₂O₄, seven separations of O 1s from a metal's line, less the same in that metal's own oxide, were 92% (0.23 eV) off in r²SCAN, which misses that bar, though the sources themselves scatter by 0.1 to 0.3 eV. The shifts of metal–metal bonds in GaSe and InSe had the right sign and were 33% too small, but are too few for a test. No shift at a vacancy or a hydride was checked."], "members": [{"member": "cell 1, site 138, O 134 (GaZn3)", "r²SCAN": -0.23, "LAK": -0.24, "HSE06": -0.23}, {"member": "cell 1, site 139, O 145 (Zn3)", "note": "Its form leaves a lasting rearrangement of the film.", "r²SCAN": -0.09, "LAK": -0.08, "HSE06": -0.1}, {"member": "cell 1, site 88, O 121 (GaZn2)", "r²SCAN": 0.32, "LAK": 0.33, "HSE06": 0.35}, {"member": "cell 2, site 127, O 119 (Ga2Zn)", "r²SCAN": 0.31, "LAK": 0.34, "HSE06": 0.34}, {"member": "cell 2, site 146, O 136 (GaZn3)", "r²SCAN": 0.89, "LAK": 0.86, "HSE06": 0.91}, {"member": "cell 2, site 80, O 77 (InZn2)", "LAK": -0.4, "HSE06": -0.43}, {"r²SCAN": 0.4}, {"member": "cell 3, site 120, O 111 (GaZn3)", "r²SCAN": 0.28, "LAK": 0.25, "HSE06": 0.28}, {"member": "cell 3, site 127, O 90 (InZn3)", "r²SCAN": 0.6, "LAK": 0.6, "HSE06": 0.61}, {"member": "cell 4, site 108, O 147 (GaZn2)", "note": "Its form leaves a lasting rearrangement of the film.", "r²SCAN": -0.54, "LAK": -0.55, "HSE06": -0.58}, {"member": "cell 4, site 70, O 110 (Ga2Zn)", "r²SCAN": 0.47, "LAK": 0.5, "HSE06": 0.48}, {"member": "cell 4, site 91, O 111 (InGaZn2)", "note": "Its form leaves a lasting rearrangement of the film.", "LAK": 0.15, "HSE06": 0.15}, {"member": "cell 5, site 100, O 136 (GaZn2)", "r²SCAN": -0.06, "LAK": -0.04, "HSE06": -0.08}, {"member": "cell 5, site 106, O 92 (GaZn3)", "r²SCAN": 0.09, "LAK": 0.09, "HSE06": 0.08}, {"member": "cell 5, site 132, O 148 (GaZn3)", "r²SCAN": 0.72, "LAK": 0.71, "HSE06": 0.73}, {"member": "cell 6, site 124, O 114 (Ga2Zn)", "r²SCAN": -0.07, "LAK": -0.06, "HSE06": -0.07}, {"member": "cell 6, site 73, O 105 (GaZn2)", "r²SCAN": 0.11, "HSE06": 0.11}, {"member": "cell 6, site 96, O 106 (InGaZn2)", "r²SCAN": 0.26, "LAK": 0.27, "HSE06": 0.29}, {"member": "cell 7, site 102, O 82 (Zn3)", "r²SCAN": -0.23, "LAK": -0.24, "HSE06": -0.25}, {"member": "cell 7, site 73, O 138 (GaZn3)", "r²SCAN": 0.62, "LAK": 0.62, "HSE06": 0.64}, {"member": "cell 7, site 91, O 145 (GaZn2)", "r²SCAN": 0.24, "LAK": 0.23, "HSE06": 0.26}, {"member": "cell 8, site 103, O 77 (Ga2Zn)", "r²SCAN": 0.93, "LAK": 0.96, "HSE06": 0.99}, {"member": "cell 8, site 132, O 97 (InGaZn2)", "note": "Its form leaves a lasting rearrangement of the film.", "r²SCAN": 0.85, "LAK": 0.86, "HSE06": 0.9}, {"member": "cell 8, site 78, O 83 (GaZn3)", "r²SCAN": 0.01, "LAK": 0.0, "HSE06": 0.01}]}, {"quantity": "the Zn 2p shift of a metal with a share of the trapped electrons at charge −1 (with two electrons trapped on metals), with the hole, in eV", "methods_and_checks": ["Plane-wave PAW DFT in VASP 6.6.1, with the potentials In_d, Ga_d_GW, Zn, O and H, at 450 eV, in a periodic amorphous cell of about 72 metal atoms, made self-consistent at the one k-point (¼, ¼, ¼). Each run begins with a rough one in PBEsol, which in a charged cell gives a BRMIX warning, as it starts from neutral atoms. Every run is a single point at a structure that r²SCAN relaxed in our DFT code, in a cell that a learned potential had quenched. A defect's structure is a minimum from a search about one site. It needn't be the lowest there, nor its charge the stable one. The cell has one defect for about 100 O, and a uniform background cancels any charge. Its O are matched to the perfect film's by the least movement, which also names any vacant site, and a distance from the defect is from the nearest of that site and its H. r²SCAN and LAK are meta-GGAs, and HSE06 is a screened hybrid. A shift is a core electron's binding energy, as XPS sees it, less its element's mean in the perfect cell. An initial-state shift has no hole, and is that of the depth of r²SCAN's 1s level, for the metals too. A shift with the hole comes from the cost in total energy of taking an electron from one atom's O 1s, In 3d, Ga 2p or Zn 2p shell and out of the cell, while the valence electrons relax, without spin, and the atoms and the other core electrons are held. That cost less the 1s level's depth is set against its mean over eight O, or two atoms of that metal, drawn at random from the perfect cell, and the difference is added to the initial-state shift. A defect's cell is aligned with the perfect one on the levels of the half of the atoms that lie furthest from the defect. The atoms described are any hydroxyl's O, the nearest metal to any H on metal and, where electrons are trapped, the nearby metal or pair of metals whose spheres gain most s electrons in r²SCAN. Beside an H, those must also match the metals that hold the electrons in our DFT code. If that leaves no O or no metal, the most changed one is added, which is that within 4 Å whose 1s level the defect moves most, up or down. In, Ga and Zn count as bonded to O within 2.65, 2.35 and 2.5 Å, and to H within 2.45, 2.2 and 2.25, and H to O within 1.3. An initial-state shift can have the wrong sign beside a defect: in our first 450 or so defects, r²SCAN's hole added 0.4 to 1.0 eV at a hydroxyl, and took 0.3 to 1.0 eV from a metal with trapped electrons, 0.2 ± 0.1 from a hydride's metal and 0.1 ± 0.2 from an O beside a vacancy. Beside a charged defect that was alone, with no free carriers, the shifts would be roughly 0.2 eV higher for each positive charge and lower for each negative one, which can be 100% of them, and that isn't added. The few drawn atoms leave the zero of the shifts with a hole unsure by about 0.04 eV, or 8% of a shift of 0.5 eV. In five defects' cells, a cutoff of 600 eV or four k-points moved r²SCAN's shifts by at most 0.01 eV, or 2% of their mean size. Between gases, such shifts were within about 5% of those of PySCF with all electrons, though each metal had only two or three gases. No larger cell was tried, and no second code has repeated a film. Against hydroxyls' measured O 1s shifts in eight crystalline hydroxides and oxyhydroxides, r²SCAN's were 14% (0.16 eV) off on average, mostly too small, which passes our bar of 25%. LAK's and HSE06's were 12% off. In amorphous InGaZnO₄, ZnGa₂O₄ and ZnAl₂O₄, seven separations of O 1s from a metal's line, less the same in that metal's own oxide, were 92% (0.23 eV) off in r²SCAN, which misses that bar, though the sources themselves scatter by 0.1 to 0.3 eV. The shifts of metal–metal bonds in GaSe and InSe had the right sign and were 33% too small, but are too few for a test. No shift at a vacancy or a hydride was checked."], "members": [{"member": "cell 1, site 138, Zn 29 (3 O)", "note": "Its form leaves a lasting rearrangement of the film. Its form is of a sort that in HSE06 is almost never as stable as charge +1, except in Ga-rich films with no In.", "r²SCAN": 0.38, "LAK": 0.32, "HSE06": 0.33}, {"member": "cell 1, site 139, Zn 68 (3 O)", "note": "Its form is shallow in r²SCAN, and may ionise in a larger cell. Its form is of a sort that in HSE06 is almost never as stable as charge +1, except in Ga-rich films with no In.", "LAK": -0.21, "HSE06": -0.23}, {"member": "cell 1, site 88, Zn 44 (2 O)", "note": "Its form is shallow in r²SCAN, and may ionise in a larger cell. Its form lies over another that a wider search found at its site. Its form is of a sort that in HSE06 is almost never as stable as charge +1, except in Ga-rich films with no In.", "LAK": -0.22, "HSE06": -0.2}, {"member": "cell 2, site 80, from a later search, Zn 37 (3 O)", "note": "Its form is of a sort that in HSE06 is almost never as stable as charge +1, except in Ga-rich films with no In.", "r²SCAN": 0.31, "LAK": 0.27, "HSE06": 0.31}, {"note": "Its form is of a sort that in HSE06 is almost never as stable as charge +1, except in Ga-rich films with no In.", "LAK": 0.09, "HSE06": 0.1}, {"member": "cell 3, site 120, Zn 60 (3 O)", "note": "Its form is shallow in r²SCAN, and may ionise in a larger cell. Its form is of a sort that in HSE06 is almost never as stable as charge +1, except in Ga-rich films with no In.", "r²SCAN": -0.75, "LAK": -0.84, "HSE06": -0.89}, {"member": "cell 3, site 127, Zn 38 (3 O)", "note": "Its form is shallow in r²SCAN, and may ionise in a larger cell. Its form lies over another that a wider search found at its site. Its form is of a sort that in HSE06 is almost never as stable as charge +1, except in Ga-rich films with no In.", "r²SCAN": -0.33, "LAK": -0.36, "HSE06": -0.42}, {"member": "cell 3, site 127, Zn 53 (3 O)", "note": "Its form is shallow in r²SCAN, and may ionise in a larger cell. Its form lies over another that a wider search found at its site. Its form is of a sort that in HSE06 is almost never as stable as charge +1, except in Ga-rich films with no In.", "r²SCAN": -0.23, "LAK": -0.27, "HSE06": -0.31}, {"member": "cell 4, site 70, Zn 65 (3 O)", "note": "Its form is of a sort that in HSE06 is almost never as stable as charge +1, except in Ga-rich films with no In.", "r²SCAN": 0.08, "LAK": 0.03, "HSE06": 0.05}, {"member": "cell 4, site 70, Zn 68 (3 O)", "note": "Its form is of a sort that in HSE06 is almost never as stable as charge +1, except in Ga-rich films with no In.", "r²SCAN": -0.15, "LAK": -0.23, "HSE06": -0.17}, {"member": "cell 5, site 106, Zn 52 (3 O)", "note": "Its form is shallow in r²SCAN, and may ionise in a larger cell. Its form lies over another that a wider search found at its site. Its form is of a sort that in HSE06 is almost never as stable as charge +1, except in Ga-rich films with no In.", "r²SCAN": -0.24, "LAK": -0.28, "HSE06": -0.35}, {"member": "cell 5, site 132, Zn 48 (3 O)", "note": "Its form is shallow in r²SCAN, and may ionise in a larger cell. Its form lies over another that a wider search found at its site. Its form is of a sort that in HSE06 is almost never as stable as charge +1, except in Ga-rich films with no In.", "r²SCAN": -0.29, "LAK": -0.32, "HSE06": -0.39}, {"member": "cell 5, site 132, Zn 63 (3 O and 1 H)", "note": "Its form is shallow in r²SCAN, and may ionise in a larger cell. Its form lies over another that a wider search found at its site. Its form is of a sort that in HSE06 is almost never as stable as charge +1, except in Ga-rich films with no In.", "r²SCAN": -0.24, "LAK": -0.24, "HSE06": -0.33}, {"member": "cell 6, site 124, Zn 31 (3 O)", "note": "Its form is shallow in r²SCAN, and may ionise in a larger cell. Its form lies over another that a wider search found at its site. Its form is of a sort that in HSE06 is almost never as stable as charge +1, except in Ga-rich films with no In.", "r²SCAN": -0.21, "LAK": -0.3, "HSE06": -0.33}, {"member": "cell 6, site 124, from a later search, Zn 31 (3 O)", "note": "Its form lies over another that a wider search found at its site. Its form is of a sort that in HSE06 is almost never as stable as charge +1, except in Ga-rich films with no In.", "r²SCAN": 0.04, "LAK": 0.03, "HSE06": -0.01}, {"member": "cell 6, site 73, Zn 41 (3 O)", "note": "Its form is shallow in r²SCAN, and may ionise in a larger cell. Its form is of a sort that in HSE06 is almost never as stable as charge +1, except in Ga-rich films with no In.", "r²SCAN": -0.1, "HSE06": -0.18}, {"member": "cell 7, site 73, Zn 38 (3 O)", "note": "Its form is of a sort that in HSE06 is almost never as stable as charge +1, except in Ga-rich films with no In.", "r²SCAN": 0.18, "LAK": 0.18, "HSE06": 0.12}, {"member": "cell 7, site 73, Zn 66 (3 O)", "note": "Its form is of a sort that in HSE06 is almost never as stable as charge +1, except in Ga-rich films with no In.", "r²SCAN": -0.32, "LAK": -0.37, "HSE06": -0.42}, {"member": "cell 8, site 103, Zn 67 (3 O)", "note": "Its form is shallow in r²SCAN, and may ionise in a larger cell. Its form is of a sort that in HSE06 is almost never as stable as charge +1, except in Ga-rich films with no In.", "r²SCAN": -0.63, "LAK": -0.69, "HSE06": -0.71}, {"member": "cell 8, site 132, Zn 39 (2 O and 1 H)", "note": "Its form lies over another that a wider search found at its site. Its form is of a sort that in HSE06 is almost never as stable as charge +1, except in Ga-rich films with no In.", "r²SCAN": 0.19, "LAK": 0.17, "HSE06": 0.17}, {"member": "cell 8, site 78, from a later search, Zn 58 (3 O)", "note": "Its form is shallow in r²SCAN, and may ionise in a larger cell. Its form lies over another that a wider search found at its site. Its form is of a sort that in HSE06 is almost never as stable as charge +1, except in Ga-rich films with no In.", "r²SCAN": -0.25, "LAK": -0.28, "HSE06": -0.29}]}, {"quantity": "the Zn 2p shift of the nearest metal to an H on metal at charge −1 (with two electrons trapped on metals), with the hole, in eV", "methods_and_checks": ["Plane-wave PAW DFT in VASP 6.6.1, with the potentials In_d, Ga_d_GW, Zn, O and H, at 450 eV, in a periodic amorphous cell of about 72 metal atoms, made self-consistent at the one k-point (¼, ¼, ¼). Each run begins with a rough one in PBEsol, which in a charged cell gives a BRMIX warning, as it starts from neutral atoms. Every run is a single point at a structure that r²SCAN relaxed in our DFT code, in a cell that a learned potential had quenched. A defect's structure is a minimum from a search about one site. It needn't be the lowest there, nor its charge the stable one. The cell has one defect for about 100 O, and a uniform background cancels any charge. Its O are matched to the perfect film's by the least movement, which also names any vacant site, and a distance from the defect is from the nearest of that site and its H. r²SCAN and LAK are meta-GGAs, and HSE06 is a screened hybrid. A shift is a core electron's binding energy, as XPS sees it, less its element's mean in the perfect cell. An initial-state shift has no hole, and is that of the depth of r²SCAN's 1s level, for the metals too. A shift with the hole comes from the cost in total energy of taking an electron from one atom's O 1s, In 3d, Ga 2p or Zn 2p shell and out of the cell, while the valence electrons relax, without spin, and the atoms and the other core electrons are held. That cost less the 1s level's depth is set against its mean over eight O, or two atoms of that metal, drawn at random from the perfect cell, and the difference is added to the initial-state shift. A defect's cell is aligned with the perfect one on the levels of the half of the atoms that lie furthest from the defect. The atoms described are any hydroxyl's O, the nearest metal to any H on metal and, where electrons are trapped, the nearby metal or pair of metals whose spheres gain most s electrons in r²SCAN. Beside an H, those must also match the metals that hold the electrons in our DFT code. If that leaves no O or no metal, the most changed one is added, which is that within 4 Å whose 1s level the defect moves most, up or down. In, Ga and Zn count as bonded to O within 2.65, 2.35 and 2.5 Å, and to H within 2.45, 2.2 and 2.25, and H to O within 1.3. An initial-state shift can have the wrong sign beside a defect: in our first 450 or so defects, r²SCAN's hole added 0.4 to 1.0 eV at a hydroxyl, and took 0.3 to 1.0 eV from a metal with trapped electrons, 0.2 ± 0.1 from a hydride's metal and 0.1 ± 0.2 from an O beside a vacancy. Beside a charged defect that was alone, with no free carriers, the shifts would be roughly 0.2 eV higher for each positive charge and lower for each negative one, which can be 100% of them, and that isn't added. The few drawn atoms leave the zero of the shifts with a hole unsure by about 0.04 eV, or 8% of a shift of 0.5 eV. In five defects' cells, a cutoff of 600 eV or four k-points moved r²SCAN's shifts by at most 0.01 eV, or 2% of their mean size. Between gases, such shifts were within about 5% of those of PySCF with all electrons, though each metal had only two or three gases. No larger cell was tried, and no second code has repeated a film. Against hydroxyls' measured O 1s shifts in eight crystalline hydroxides and oxyhydroxides, r²SCAN's were 14% (0.16 eV) off on average, mostly too small, which passes our bar of 25%. LAK's and HSE06's were 12% off. In amorphous InGaZnO₄, ZnGa₂O₄ and ZnAl₂O₄, seven separations of O 1s from a metal's line, less the same in that metal's own oxide, were 92% (0.23 eV) off in r²SCAN, which misses that bar, though the sources themselves scatter by 0.1 to 0.3 eV. The shifts of metal–metal bonds in GaSe and InSe had the right sign and were 33% too small, but are too few for a test. No shift at a vacancy or a hydride was checked."], "members": [{"member": "cell 1, site 138, Zn 69 (3 O and 1 H)", "note": "Its form leaves a lasting rearrangement of the film. Its form is of a sort that in HSE06 is almost never as stable as charge +1, except in Ga-rich films with no In.", "r²SCAN": -0.31, "LAK": -0.38, "HSE06": -0.36}, {"member": "cell 1, site 88, Zn 36 (4 O and 1 H)", "note": "Its form is shallow in r²SCAN, and may ionise in a larger cell. Its form lies over another that a wider search found at its site. Its form is of a sort that in HSE06 is almost never as stable as charge +1, except in Ga-rich films with no In.", "r²SCAN": -0.01, "LAK": -0.03, "HSE06": -0.06}, {"member": "cell 2, site 146, Zn 53 (3 O and 1 H)", "note": "Its form is of a sort that in HSE06 is almost never as stable as charge +1, except in Ga-rich films with no In.", "r²SCAN": -0.04, "LAK": -0.09, "HSE06": -0.03}, {"member": "cell 4, site 108, Zn 37 (3 O and 1 H)", "note": "Its form lies over another that a wider search found at its site. Its form is of a sort that in HSE06 is almost never as stable as charge +1, except in Ga-rich films with no In.", "r²SCAN": -0.01, "LAK": -0.05, "HSE06": -0.02}, {"member": "cell 4, site 91, from a later search, Zn 57 (3 O and 1 H)", "note": "Its form is shallow in r²SCAN, and may ionise in a larger cell. Its form is of a sort that in HSE06 is almost never as stable as charge +1, except in Ga-rich films with no In.", "r²SCAN": -0.18, "LAK": -0.24, "HSE06": -0.2}, {"member": "cell 5, site 106, from a later search, Zn 28 (3 O and 1 H)", "note": "Its form is of a sort that in HSE06 is almost never as stable as charge +1, except in Ga-rich films with no In.", "r²SCAN": 0.21, "LAK": 0.18, "HSE06": 0.18}, {"member": "cell 5, site 132, from a later search, Zn 63 (3 O and 1 H)", "note": "Its form is shallow in r²SCAN, and may ionise in a larger cell. Its form lies over another that a wider search found at its site. Its form is of a sort that in HSE06 is almost never as stable as charge +1, except in Ga-rich films with no In.", "r²SCAN": 0.24, "LAK": 0.21, "HSE06": 0.19}, {"member": "cell 6, site 124, from a later search, Zn 40 (3 O and 1 H)", "note": "Its form lies over another that a wider search found at its site. Its form is of a sort that in HSE06 is almost never as stable as charge +1, except in Ga-rich films with no In.", "HSE06": 0.38}, {"member": "cell 6, site 73, Zn 58 (3 O and 1 H)", "note": "Its form is shallow in r²SCAN, and may ionise in a larger cell. Its form is of a sort that in HSE06 is almost never as stable as charge +1, except in Ga-rich films with no In.", "r²SCAN": 0.32, "LAK": 0.31, "HSE06": 0.32}, {"member": "cell 6, site 96, Zn 60 (3 O and 1 H)", "note": "Its form is shallow in r²SCAN, and may ionise in a larger cell. Its form is of a sort that in HSE06 is almost never as stable as charge +1, except in Ga-rich films with no In.", "r²SCAN": 0.34, "LAK": 0.35, "HSE06": 0.3}, {"member": "cell 7, site 102, Zn 28 (3 O and 1 H)", "note": "Its form lies over another that a wider search found at its site. Its form is of a sort that in HSE06 is almost never as stable as charge +1, except in Ga-rich films with no In.", "r²SCAN": 0.42, "LAK": 0.42, "HSE06": 0.4}, {"member": "cell 7, site 102, from a later search, Zn 28 (3 O and 1 H)", "note": "Its form is of a sort that in HSE06 is almost never as stable as charge +1, except in Ga-rich films with no In.", "r²SCAN": 0.46, "LAK": 0.46, "HSE06": 0.45}, {"member": "cell 7, site 73, Zn 56 (3 O and 1 H)", "note": "Its form is of a sort that in HSE06 is almost never as stable as charge +1, except in Ga-rich films with no In.", "r²SCAN": -0.05, "LAK": -0.06, "HSE06": -0.1}, {"member": "cell 7, site 91, Zn 41 (3 O and 1 H)", "note": "Its form lies over another that a wider search found at its site. Its form is of a sort that in HSE06 is almost never as stable as charge +1, except in Ga-rich films with no In.", "r²SCAN": -0.12, "LAK": -0.17, "HSE06": -0.17}, {"member": "cell 8, site 78, Zn 68 (3 O and 1 H)", "note": "Its form lies over another that a wider search found at its site. Its form is of a sort that in HSE06 is almost never as stable as charge +1, except in Ga-rich films with no In.", "r²SCAN": 0.1, "LAK": 0.07, "HSE06": 0.11}, {"member": "cell 8, site 78, from a later search, Zn 68 (3 O and 1 H)", "note": "Its form is shallow in r²SCAN, and may ionise in a larger cell. Its form lies over another that a wider search found at its site. Its form is of a sort that in HSE06 is almost never as stable as charge +1, except in Ga-rich films with no In.", "r²SCAN": -0.22, "LAK": -0.25, "HSE06": -0.23}]}, {"quantity": "the Ga 2p shift of the nearest metal to an H on metal at charge −1 (with two electrons trapped on metals), with the hole, in eV", "methods_and_checks": ["Plane-wave PAW DFT in VASP 6.6.1, with the potentials In_d, Ga_d_GW, Zn, O and H, at 450 eV, in a periodic amorphous cell of about 72 metal atoms, made self-consistent at the one k-point (¼, ¼, ¼). Each run begins with a rough one in PBEsol, which in a charged cell gives a BRMIX warning, as it starts from neutral atoms. Every run is a single point at a structure that r²SCAN relaxed in our DFT code, in a cell that a learned potential had quenched. A defect's structure is a minimum from a search about one site. It needn't be the lowest there, nor its charge the stable one. The cell has one defect for about 100 O, and a uniform background cancels any charge. Its O are matched to the perfect film's by the least movement, which also names any vacant site, and a distance from the defect is from the nearest of that site and its H. r²SCAN and LAK are meta-GGAs, and HSE06 is a screened hybrid. A shift is a core electron's binding energy, as XPS sees it, less its element's mean in the perfect cell. An initial-state shift has no hole, and is that of the depth of r²SCAN's 1s level, for the metals too. A shift with the hole comes from the cost in total energy of taking an electron from one atom's O 1s, In 3d, Ga 2p or Zn 2p shell and out of the cell, while the valence electrons relax, without spin, and the atoms and the other core electrons are held. That cost less the 1s level's depth is set against its mean over eight O, or two atoms of that metal, drawn at random from the perfect cell, and the difference is added to the initial-state shift. A defect's cell is aligned with the perfect one on the levels of the half of the atoms that lie furthest from the defect. The atoms described are any hydroxyl's O, the nearest metal to any H on metal and, where electrons are trapped, the nearby metal or pair of metals whose spheres gain most s electrons in r²SCAN. Beside an H, those must also match the metals that hold the electrons in our DFT code. If that leaves no O or no metal, the most changed one is added, which is that within 4 Å whose 1s level the defect moves most, up or down. In, Ga and Zn count as bonded to O within 2.65, 2.35 and 2.5 Å, and to H within 2.45, 2.2 and 2.25, and H to O within 1.3. An initial-state shift can have the wrong sign beside a defect: in our first 450 or so defects, r²SCAN's hole added 0.4 to 1.0 eV at a hydroxyl, and took 0.3 to 1.0 eV from a metal with trapped electrons, 0.2 ± 0.1 from a hydride's metal and 0.1 ± 0.2 from an O beside a vacancy. Beside a charged defect that was alone, with no free carriers, the shifts would be roughly 0.2 eV higher for each positive charge and lower for each negative one, which can be 100% of them, and that isn't added. The few drawn atoms leave the zero of the shifts with a hole unsure by about 0.04 eV, or 8% of a shift of 0.5 eV. In five defects' cells, a cutoff of 600 eV or four k-points moved r²SCAN's shifts by at most 0.01 eV, or 2% of their mean size. Between gases, such shifts were within about 5% of those of PySCF with all electrons, though each metal had only two or three gases. No larger cell was tried, and no second code has repeated a film. Against hydroxyls' measured O 1s shifts in eight crystalline hydroxides and oxyhydroxides, r²SCAN's were 14% (0.16 eV) off on average, mostly too small, which passes our bar of 25%. LAK's and HSE06's were 12% off. In amorphous InGaZnO₄, ZnGa₂O₄ and ZnAl₂O₄, seven separations of O 1s from a metal's line, less the same in that metal's own oxide, were 92% (0.23 eV) off in r²SCAN, which misses that bar, though the sources themselves scatter by 0.1 to 0.3 eV. The shifts of metal–metal bonds in GaSe and InSe had the right sign and were 33% too small, but are too few for a test. No shift at a vacancy or a hydride was checked."], "members": [{"member": "cell 1, site 139, Ga 9 (3 O and 1 H)", "note": "Its form is shallow in r²SCAN, and may ionise in a larger cell. Its form is of a sort that in HSE06 is almost never as stable as charge +1, except in Ga-rich films with no In.", "r²SCAN": -0.04, "LAK": -0.04, "HSE06": -0.07}, {"member": "cell 2, site 127, Ga 27 (3 O and 1 H)", "note": "Its form lies over another that a wider search found at its site. Its form is of a sort that in HSE06 is almost never as stable as charge +1, except in Ga-rich films with no In.", "r²SCAN": 0.49, "LAK": 0.5, "HSE06": 0.53}, {"member": "cell 2, site 80, Ga 7 (3 O and 1 H)", "note": "Its form is shallow in r²SCAN, and may ionise in a larger cell. Its form lies over another that a wider search found at its site. Its form is of a sort that in HSE06 is almost never as stable as charge +1, except in Ga-rich films with no In.", "r²SCAN": 0.32, "LAK": 0.33, "HSE06": 0.33}, {"note": "Its form is of a sort that in HSE06 is almost never as stable as charge +1, except in Ga-rich films with no In.", "r²SCAN": -0.26, "LAK": -0.27, "HSE06": -0.25}, {"member": "cell 3, site 120, Ga 8 (3 O and 1 H)", "note": "Its form is shallow in r²SCAN, and may ionise in a larger cell. Its form is of a sort that in HSE06 is almost never as stable as charge +1, except in Ga-rich films with no In.", "r²SCAN": 0.26, "LAK": 0.29, "HSE06": 0.28}, {"member": "cell 4, site 70, Ga 22 (3 O and 1 H)", "note": "Its form is of a sort that in HSE06 is almost never as stable as charge +1, except in Ga-rich films with no In.", "r²SCAN": 0.22, "LAK": 0.21, "HSE06": 0.23}, {"member": "cell 5, site 100, Ga 27 (4 O and 1 H)", "note": "Its form is of a sort that in HSE06 is almost never as stable as charge +1, except in Ga-rich films with no In.", "r²SCAN": 0.09, "LAK": 0.12, "HSE06": 0.08}, {"member": "cell 5, site 106, Ga 24 (3 O and 1 H)", "note": "Its form is shallow in r²SCAN, and may ionise in a larger cell. Its form lies over another that a wider search found at its site. Its form is of a sort that in HSE06 is almost never as stable as charge +1, except in Ga-rich films with no In.", "r²SCAN": 0.05, "LAK": 0.06, "HSE06": 0.04}, {"member": "cell 5, site 132, Ga 26 (4 O and 1 H)", "note": "Its form is shallow in r²SCAN, and may ionise in a larger cell. Its form lies over another that a wider search found at its site. Its form is of a sort that in HSE06 is almost never as stable as charge +1, except in Ga-rich films with no In.", "r²SCAN": -0.32, "LAK": -0.31, "HSE06": -0.38}, {"member": "cell 6, site 124, Ga 7 (3 O and 1 H)", "note": "Its form is shallow in r²SCAN, and may ionise in a larger cell. Its form lies over another that a wider search found at its site. Its form is of a sort that in HSE06 is almost never as stable as charge +1, except in Ga-rich films with no In.", "r²SCAN": -0.2, "LAK": -0.21, "HSE06": -0.19}, {"member": "cell 8, site 103, Ga 19 (3 O and 1 H)", "note": "Its form is shallow in r²SCAN, and may ionise in a larger cell. Its form is of a sort that in HSE06 is almost never as stable as charge +1, except in Ga-rich films with no In.", "r²SCAN": -0.02, "LAK": -0.06, "HSE06": -0.06}], "agreement": {"margin": 0.05, "all methods": {"on_each_member's_sign": {"agree": 8, "disagree": 0, "too_close_to_tell": 3}, "on_each_pair's_order": {"agree": 50, "disagree": 0, "too_close_to_tell": 5}}, "LAK against r²SCAN": {"on_each_member's_sign": {"agree": 8, "disagree": 0, "too_close_to_tell": 3}, "on_each_pair's_order": {"agree": 50, "disagree": 0, "too_close_to_tell": 5}, "mean_difference": 0.00273, "mean_absolute_difference_as_percent_of_the_mean_size": 7.5, "mean_absolute_difference_in_changes_between_members_as_percent_of_their_mean_size": 7.4}, "HSE06 against r²SCAN": {"on_each_member's_sign": {"agree": 8, "disagree": 0, "too_close_to_tell": 3}, "on_each_pair's_order": {"agree": 51, "disagree": 0, "too_close_to_tell": 4}, "mean_difference": -0.00455, "mean_absolute_difference_as_percent_of_the_mean_size": 11.0, "mean_absolute_difference_in_changes_between_members_as_percent_of_their_mean_size": 11.0}}}, {"quantity": "the In 3d shift of a metal with a share of the trapped electrons at charge −1 (with two electrons trapped on metals), with the hole, in eV", "methods_and_checks": ["Plane-wave PAW DFT in VASP 6.6.1, with the potentials In_d, Ga_d_GW, Zn, O and H, at 450 eV, in a periodic amorphous cell of about 72 metal atoms, made self-consistent at the one k-point (¼, ¼, ¼). Each run begins with a rough one in PBEsol, which in a charged cell gives a BRMIX warning, as it starts from neutral atoms. Every run is a single point at a structure that r²SCAN relaxed in our DFT code, in a cell that a learned potential had quenched. A defect's structure is a minimum from a search about one site. It needn't be the lowest there, nor its charge the stable one. The cell has one defect for about 100 O, and a uniform background cancels any charge. Its O are matched to the perfect film's by the least movement, which also names any vacant site, and a distance from the defect is from the nearest of that site and its H. r²SCAN and LAK are meta-GGAs, and HSE06 is a screened hybrid. A shift is a core electron's binding energy, as XPS sees it, less its element's mean in the perfect cell. An initial-state shift has no hole, and is that of the depth of r²SCAN's 1s level, for the metals too. A shift with the hole comes from the cost in total energy of taking an electron from one atom's O 1s, In 3d, Ga 2p or Zn 2p shell and out of the cell, while the valence electrons relax, without spin, and the atoms and the other core electrons are held. That cost less the 1s level's depth is set against its mean over eight O, or two atoms of that metal, drawn at random from the perfect cell, and the difference is added to the initial-state shift. A defect's cell is aligned with the perfect one on the levels of the half of the atoms that lie furthest from the defect. The atoms described are any hydroxyl's O, the nearest metal to any H on metal and, where electrons are trapped, the nearby metal or pair of metals whose spheres gain most s electrons in r²SCAN. Beside an H, those must also match the metals that hold the electrons in our DFT code. If that leaves no O or no metal, the most changed one is added, which is that within 4 Å whose 1s level the defect moves most, up or down. In, Ga and Zn count as bonded to O within 2.65, 2.35 and 2.5 Å, and to H within 2.45, 2.2 and 2.25, and H to O within 1.3. An initial-state shift can have the wrong sign beside a defect: in our first 450 or so defects, r²SCAN's hole added 0.4 to 1.0 eV at a hydroxyl, and took 0.3 to 1.0 eV from a metal with trapped electrons, 0.2 ± 0.1 from a hydride's metal and 0.1 ± 0.2 from an O beside a vacancy. Beside a charged defect that was alone, with no free carriers, the shifts would be roughly 0.2 eV higher for each positive charge and lower for each negative one, which can be 100% of them, and that isn't added. The few drawn atoms leave the zero of the shifts with a hole unsure by about 0.04 eV, or 8% of a shift of 0.5 eV. In five defects' cells, a cutoff of 600 eV or four k-points moved r²SCAN's shifts by at most 0.01 eV, or 2% of their mean size. Between gases, such shifts were within about 5% of those of PySCF with all electrons, though each metal had only two or three gases. No larger cell was tried, and no second code has repeated a film. Against hydroxyls' measured O 1s shifts in eight crystalline hydroxides and oxyhydroxides, r²SCAN's were 14% (0.16 eV) off on average, mostly too small, which passes our bar of 25%. LAK's and HSE06's were 12% off. In amorphous InGaZnO₄, ZnGa₂O₄ and ZnAl₂O₄, seven separations of O 1s from a metal's line, less the same in that metal's own oxide, were 92% (0.23 eV) off in r²SCAN, which misses that bar, though the sources themselves scatter by 0.1 to 0.3 eV. The shifts of metal–metal bonds in GaSe and InSe had the right sign and were 33% too small, but are too few for a test. No shift at a vacancy or a hydride was checked."], "members": [{"member": "cell 1, site 139, In 2 (4 O)", "note": "Its form is shallow in r²SCAN, and may ionise in a larger cell. Its form is of a sort that in HSE06 is almost never as stable as charge +1, except in Ga-rich films with no In.", "r²SCAN": -0.88, "LAK": -0.91, "HSE06": -0.99}, {"member": "cell 2, site 80, In 2 (4 O)", "note": "Its form is shallow in r²SCAN, and may ionise in a larger cell. Its form lies over another that a wider search found at its site. Its form is of a sort that in HSE06 is almost never as stable as charge +1, except in Ga-rich films with no In.", "r²SCAN": -0.99, "LAK": -1.0, "HSE06": -1.17}, {"member": "cell 4, site 91, In 2 (4 O)", "note": "Its form leaves a lasting rearrangement of the film. Its form lies over another that a wider search found at its site. Its form is of a sort that in HSE06 is almost never as stable as charge +1, except in Ga-rich films with no In. Its form relaxes to another structure in HSE06.", "r²SCAN": -0.38, "LAK": -0.45, "HSE06": -0.45}, {"member": "cell 4, site 91, from a later search, In 3 (3 O and 1 H)", "note": "Its form is shallow in r²SCAN, and may ionise in a larger cell. Its form is of a sort that in HSE06 is almost never as stable as charge +1, except in Ga-rich films with no In.", "r²SCAN": -0.4, "LAK": -0.42, "HSE06": -0.47}, {"member": "cell 5, site 132, from a later search, In 6 (4 O)", "note": "Its form is shallow in r²SCAN, and may ionise in a larger cell. Its form lies over another that a wider search found at its site. Its form is of a sort that in HSE06 is almost never as stable as charge +1, except in Ga-rich films with no In.", "r²SCAN": -0.65, "LAK": -0.66, "HSE06": -0.75}, {"member": "cell 6, site 124, In 0 (4 O)", "note": "Its form is shallow in r²SCAN, and may ionise in a larger cell. Its form lies over another that a wider search found at its site. Its form is of a sort that in HSE06 is almost never as stable as charge +1, except in Ga-rich films with no In.", "r²SCAN": -0.96, "LAK": -1.02, "HSE06": -1.12}, {"member": "cell 6, site 96, In 6 (4 O)", "note": "Its form is shallow in r²SCAN, and may ionise in a larger cell. Its form is of a sort that in HSE06 is almost never as stable as charge +1, except in Ga-rich films with no In.", "r²SCAN": -0.69, "LAK": -0.69, "HSE06": -0.79}, {"member": "cell 7, site 91, In 6 (4 O)", "note": "Its form lies over another that a wider search found at its site. Its form is of a sort that in HSE06 is almost never as stable as charge +1, except in Ga-rich films with no In.", "r²SCAN": -0.16, "HSE06": -0.22}]}, {"quantity": "the Ga 2p shift of a metal with a share of the trapped electrons at charge −1 (with two electrons trapped on metals), with the hole, in eV", "methods_and_checks": ["Plane-wave PAW DFT in VASP 6.6.1, with the potentials In_d, Ga_d_GW, Zn, O and H, at 450 eV, in a periodic amorphous cell of about 72 metal atoms, made self-consistent at the one k-point (¼, ¼, ¼). Each run begins with a rough one in PBEsol, which in a charged cell gives a BRMIX warning, as it starts from neutral atoms. Every run is a single point at a structure that r²SCAN relaxed in our DFT code, in a cell that a learned potential had quenched. A defect's structure is a minimum from a search about one site. It needn't be the lowest there, nor its charge the stable one. The cell has one defect for about 100 O, and a uniform background cancels any charge. Its O are matched to the perfect film's by the least movement, which also names any vacant site, and a distance from the defect is from the nearest of that site and its H. r²SCAN and LAK are meta-GGAs, and HSE06 is a screened hybrid. A shift is a core electron's binding energy, as XPS sees it, less its element's mean in the perfect cell. An initial-state shift has no hole, and is that of the depth of r²SCAN's 1s level, for the metals too. A shift with the hole comes from the cost in total energy of taking an electron from one atom's O 1s, In 3d, Ga 2p or Zn 2p shell and out of the cell, while the valence electrons relax, without spin, and the atoms and the other core electrons are held. That cost less the 1s level's depth is set against its mean over eight O, or two atoms of that metal, drawn at random from the perfect cell, and the difference is added to the initial-state shift. A defect's cell is aligned with the perfect one on the levels of the half of the atoms that lie furthest from the defect. The atoms described are any hydroxyl's O, the nearest metal to any H on metal and, where electrons are trapped, the nearby metal or pair of metals whose spheres gain most s electrons in r²SCAN. Beside an H, those must also match the metals that hold the electrons in our DFT code. If that leaves no O or no metal, the most changed one is added, which is that within 4 Å whose 1s level the defect moves most, up or down. In, Ga and Zn count as bonded to O within 2.65, 2.35 and 2.5 Å, and to H within 2.45, 2.2 and 2.25, and H to O within 1.3. An initial-state shift can have the wrong sign beside a defect: in our first 450 or so defects, r²SCAN's hole added 0.4 to 1.0 eV at a hydroxyl, and took 0.3 to 1.0 eV from a metal with trapped electrons, 0.2 ± 0.1 from a hydride's metal and 0.1 ± 0.2 from an O beside a vacancy. Beside a charged defect that was alone, with no free carriers, the shifts would be roughly 0.2 eV higher for each positive charge and lower for each negative one, which can be 100% of them, and that isn't added. The few drawn atoms leave the zero of the shifts with a hole unsure by about 0.04 eV, or 8% of a shift of 0.5 eV. In five defects' cells, a cutoff of 600 eV or four k-points moved r²SCAN's shifts by at most 0.01 eV, or 2% of their mean size. Between gases, such shifts were within about 5% of those of PySCF with all electrons, though each metal had only two or three gases. No larger cell was tried, and no second code has repeated a film. Against hydroxyls' measured O 1s shifts in eight crystalline hydroxides and oxyhydroxides, r²SCAN's were 14% (0.16 eV) off on average, mostly too small, which passes our bar of 25%. LAK's and HSE06's were 12% off. In amorphous InGaZnO₄, ZnGa₂O₄ and ZnAl₂O₄, seven separations of O 1s from a metal's line, less the same in that metal's own oxide, were 92% (0.23 eV) off in r²SCAN, which misses that bar, though the sources themselves scatter by 0.1 to 0.3 eV. The shifts of metal–metal bonds in GaSe and InSe had the right sign and were 33% too small, but are too few for a test. No shift at a vacancy or a hydride was checked."], "members": [{"member": "cell 1, site 88, Ga 26 (3 O and 1 H)", "note": "Its form is shallow in r²SCAN, and may ionise in a larger cell. Its form lies over another that a wider search found at its site. Its form is of a sort that in HSE06 is almost never as stable as charge +1, except in Ga-rich films with no In.", "r²SCAN": -0.8, "LAK": -0.8, "HSE06": -0.86}, {"member": "cell 2, site 127, Ga 22 (3 O)", "note": "Its form lies over another that a wider search found at its site. Its form is of a sort that in HSE06 is almost never as stable as charge +1, except in Ga-rich films with no In.", "r²SCAN": -0.28, "LAK": -0.31, "HSE06": -0.33}, {"member": "cell 2, site 127, Ga 23 (3 O)", "note": "Its form lies over another that a wider search found at its site. Its form is of a sort that in HSE06 is almost never as stable as charge +1, except in Ga-rich films with no In.", "r²SCAN": -0.54, "LAK": -0.58, "HSE06": -0.6}, {"member": "cell 2, site 146, Ga 8 (3 O)", "note": "Its form is of a sort that in HSE06 is almost never as stable as charge +1, except in Ga-rich films with no In.", "r²SCAN": -0.48, "LAK": -0.45, "HSE06": -0.52}, {"member": "cell 2, site 80, from a later search, Ga 7 (3 O)", "note": "Its form is of a sort that in HSE06 is almost never as stable as charge +1, except in Ga-rich films with no In.", "r²SCAN": -0.45, "LAK": -0.45, "HSE06": -0.48}, {"member": "cell 4, site 108, Ga 12 (3 O)", "note": "Its form lies over another that a wider search found at its site. Its form is of a sort that in HSE06 is almost never as stable as charge +1, except in Ga-rich films with no In.", "r²SCAN": -0.62, "LAK": -0.66, "HSE06": -0.66}, {"member": "cell 4, site 108, Ga 20 (3 O)", "note": "Its form lies over another that a wider search found at its site. Its form is of a sort that in HSE06 is almost never as stable as charge +1, except in Ga-rich films with no In.", "r²SCAN": -0.2, "LAK": -0.22, "HSE06": -0.19}, {"member": "cell 4, site 91, Ga 26 (3 O)", "note": "Its form leaves a lasting rearrangement of the film. Its form lies over another that a wider search found at its site. Its form is of a sort that in HSE06 is almost never as stable as charge +1, except in Ga-rich films with no In. Its form relaxes to another structure in HSE06.", "r²SCAN": -0.53, "LAK": -0.59, "HSE06": -0.56}, {"member": "cell 4, site 91, from a later search, Ga 26 (4 O)", "note": "Its form is shallow in r²SCAN, and may ionise in a larger cell. Its form is of a sort that in HSE06 is almost never as stable as charge +1, except in Ga-rich films with no In.", "r²SCAN": -0.82, "LAK": -0.89, "HSE06": -0.84}, {"member": "cell 5, site 100, Ga 10 (3 O)", "note": "Its form is of a sort that in HSE06 is almost never as stable as charge +1, except in Ga-rich films with no In.", "LAK": -0.16, "HSE06": -0.18}, {"member": "cell 5, site 100, Ga 21 (3 O)", "note": "Its form is of a sort that in HSE06 is almost never as stable as charge +1, except in Ga-rich films with no In.", "r²SCAN": -0.44, "LAK": -0.49, "HSE06": -0.5}, {"member": "cell 5, site 106, Ga 11 (3 O)", "note": "Its form is shallow in r²SCAN, and may ionise in a larger cell. Its form lies over another that a wider search found at its site. Its form is of a sort that in HSE06 is almost never as stable as charge +1, except in Ga-rich films with no In.", "r²SCAN": -0.86, "LAK": -0.9, "HSE06": -0.96}, {"member": "cell 5, site 106, from a later search, Ga 24 (3 O)", "note": "Its form is of a sort that in HSE06 is almost never as stable as charge +1, except in Ga-rich films with no In.", "r²SCAN": -0.43, "LAK": -0.42, "HSE06": -0.46}, {"member": "cell 5, site 132, from a later search, Ga 26 (4 O)", "note": "Its form is shallow in r²SCAN, and may ionise in a larger cell. Its form lies over another that a wider search found at its site. Its form is of a sort that in HSE06 is almost never as stable as charge +1, except in Ga-rich films with no In.", "r²SCAN": -0.77, "LAK": -0.82, "HSE06": -0.86}, {"member": "cell 6, site 124, from a later search, Ga 7 (3 O)", "note": "Its form lies over another that a wider search found at its site. Its form is of a sort that in HSE06 is almost never as stable as charge +1, except in Ga-rich films with no In.", "r²SCAN": -0.48, "LAK": -0.48, "HSE06": -0.52}, {"member": "cell 6, site 73, Ga 16 (3 O)", "note": "Its form is shallow in r²SCAN, and may ionise in a larger cell. Its form is of a sort that in HSE06 is almost never as stable as charge +1, except in Ga-rich films with no In.", "r²SCAN": -0.68, "LAK": -0.71, "HSE06": -0.74}, {"member": "cell 7, site 102, Ga 24 (3 O)", "note": "Its form lies over another that a wider search found at its site. Its form is of a sort that in HSE06 is almost never as stable as charge +1, except in Ga-rich films with no In.", "r²SCAN": -0.58, "LAK": -0.6, "HSE06": -0.61}, {"member": "cell 7, site 102, from a later search, Ga 24 (3 O)", "note": "Its form is of a sort that in HSE06 is almost never as stable as charge +1, except in Ga-rich films with no In.", "r²SCAN": -0.64, "LAK": -0.66, "HSE06": -0.67}, {"member": "cell 8, site 103, Ga 16 (3 O)", "note": "Its form is shallow in r²SCAN, and may ionise in a larger cell. Its form is of a sort that in HSE06 is almost never as stable as charge +1, except in Ga-rich films with no In.", "r²SCAN": -1.01, "LAK": -1.08, "HSE06": -1.11}, {"member": "cell 8, site 132, Ga 14 (3 O)", "note": "Its form lies over another that a wider search found at its site. Its form is of a sort that in HSE06 is almost never as stable as charge +1, except in Ga-rich films with no In.", "r²SCAN": -0.66, "LAK": -0.7, "HSE06": -0.71}, {"member": "cell 8, site 78, Ga 13 (3 O)", "note": "Its form lies over another that a wider search found at its site. Its form is of a sort that in HSE06 is almost never as stable as charge +1, except in Ga-rich films with no In.", "r²SCAN": -0.42, "LAK": -0.45, "HSE06": -0.46}, {"member": "cell 8, site 78, Ga 20 (3 O)", "note": "Its form lies over another that a wider search found at its site. Its form is of a sort that in HSE06 is almost never as stable as charge +1, except in Ga-rich films with no In.", "r²SCAN": -0.24, "LAK": -0.28, "HSE06": -0.27}, {"member": "cell 8, site 78, from a later search, Ga 13 (3 O)", "note": "Its form is shallow in r²SCAN, and may ionise in a larger cell. Its form lies over another that a wider search found at its site. Its form is of a sort that in HSE06 is almost never as stable as charge +1, except in Ga-rich films with no In.", "r²SCAN": -0.79, "LAK": -0.81, "HSE06": -0.89}]}, {"quantity": "the Zn 2p shift of the nearest metal to an H on metal at charge +1, with the hole, in eV", "methods_and_checks": ["Plane-wave PAW DFT in VASP 6.6.1, with the potentials In_d, Ga_d_GW, Zn, O and H, at 450 eV, in a periodic amorphous cell of about 72 metal atoms, made self-consistent at the one k-point (¼, ¼, ¼). Each run begins with a rough one in PBEsol, which in a charged cell gives a BRMIX warning, as it starts from neutral atoms. Every run is a single point at a structure that r²SCAN relaxed in our DFT code, in a cell that a learned potential had quenched. A defect's structure is a minimum from a search about one site. It needn't be the lowest there, nor its charge the stable one. The cell has one defect for about 100 O, and a uniform background cancels any charge. Its O are matched to the perfect film's by the least movement, which also names any vacant site, and a distance from the defect is from the nearest of that site and its H. r²SCAN and LAK are meta-GGAs, and HSE06 is a screened hybrid. A shift is a core electron's binding energy, as XPS sees it, less its element's mean in the perfect cell. An initial-state shift has no hole, and is that of the depth of r²SCAN's 1s level, for the metals too. A shift with the hole comes from the cost in total energy of taking an electron from one atom's O 1s, In 3d, Ga 2p or Zn 2p shell and out of the cell, while the valence electrons relax, without spin, and the atoms and the other core electrons are held. That cost less the 1s level's depth is set against its mean over eight O, or two atoms of that metal, drawn at random from the perfect cell, and the difference is added to the initial-state shift. A defect's cell is aligned with the perfect one on the levels of the half of the atoms that lie furthest from the defect. The atoms described are any hydroxyl's O, the nearest metal to any H on metal and, where electrons are trapped, the nearby metal or pair of metals whose spheres gain most s electrons in r²SCAN. Beside an H, those must also match the metals that hold the electrons in our DFT code. If that leaves no O or no metal, the most changed one is added, which is that within 4 Å whose 1s level the defect moves most, up or down. In, Ga and Zn count as bonded to O within 2.65, 2.35 and 2.5 Å, and to H within 2.45, 2.2 and 2.25, and H to O within 1.3. An initial-state shift can have the wrong sign beside a defect: in our first 450 or so defects, r²SCAN's hole added 0.4 to 1.0 eV at a hydroxyl, and took 0.3 to 1.0 eV from a metal with trapped electrons, 0.2 ± 0.1 from a hydride's metal and 0.1 ± 0.2 from an O beside a vacancy. Beside a charged defect that was alone, with no free carriers, the shifts would be roughly 0.2 eV higher for each positive charge and lower for each negative one, which can be 100% of them, and that isn't added. The few drawn atoms leave the zero of the shifts with a hole unsure by about 0.04 eV, or 8% of a shift of 0.5 eV. In five defects' cells, a cutoff of 600 eV or four k-points moved r²SCAN's shifts by at most 0.01 eV, or 2% of their mean size. Between gases, such shifts were within about 5% of those of PySCF with all electrons, though each metal had only two or three gases. No larger cell was tried, and no second code has repeated a film. Against hydroxyls' measured O 1s shifts in eight crystalline hydroxides and oxyhydroxides, r²SCAN's were 14% (0.16 eV) off on average, mostly too small, which passes our bar of 25%. LAK's and HSE06's were 12% off. In amorphous InGaZnO₄, ZnGa₂O₄ and ZnAl₂O₄, seven separations of O 1s from a metal's line, less the same in that metal's own oxide, were 92% (0.23 eV) off in r²SCAN, which misses that bar, though the sources themselves scatter by 0.1 to 0.3 eV. The shifts of metal–metal bonds in GaSe and InSe had the right sign and were 33% too small, but are too few for a test. No shift at a vacancy or a hydride was checked."], "members": [{"member": "cell 2, site 127, Zn 38 (3 O and 1 H)", "r²SCAN": 0.48, "LAK": 0.44, "HSE06": 0.5}, {"LAK": 0.1}, {"member": "cell 3, site 127, Zn 65 (3 O and 1 H)", "r²SCAN": 0.5, "LAK": 0.5, "HSE06": 0.52}, {"member": "cell 5, site 100, Zn 32 (3 O and 1 H)", "r²SCAN": 0.27, "LAK": 0.24, "HSE06": 0.25}, {"member": "cell 5, site 132, Zn 63 (3 O and 1 H)", "r²SCAN": 0.53, "LAK": 0.52, "HSE06": 0.54}, {"member": "cell 7, site 102, Zn 49 (2 O and 1 H)", "r²SCAN": 0.69, "LAK": 0.64, "HSE06": 0.69}, {"member": "cell 7, site 73, Zn 38 (3 O and 1 H)", "r²SCAN": 0.7, "LAK": 0.68, "HSE06": 0.69}, {"member": "cell 7, site 91, Zn 63 (3 O and 1 H)", "r²SCAN": 0.28, "LAK": 0.24, "HSE06": 0.24}, {"member": "cell 8, site 132, Zn 29 (3 O and 1 H)", "note": "Its form leaves a lasting rearrangement of the film.", "r²SCAN": 0.43, "LAK": 0.47, "HSE06": 0.46}]}, {"quantity": "the In 3d shift of the nearest metal to an H on metal at charge −1 (with two electrons trapped on metals), with the hole, in eV", "methods_and_checks": ["Plane-wave PAW DFT in VASP 6.6.1, with the potentials In_d, Ga_d_GW, Zn, O and H, at 450 eV, in a periodic amorphous cell of about 72 metal atoms, made self-consistent at the one k-point (¼, ¼, ¼). Each run begins with a rough one in PBEsol, which in a charged cell gives a BRMIX warning, as it starts from neutral atoms. Every run is a single point at a structure that r²SCAN relaxed in our DFT code, in a cell that a learned potential had quenched. A defect's structure is a minimum from a search about one site. It needn't be the lowest there, nor its charge the stable one. The cell has one defect for about 100 O, and a uniform background cancels any charge. Its O are matched to the perfect film's by the least movement, which also names any vacant site, and a distance from the defect is from the nearest of that site and its H. r²SCAN and LAK are meta-GGAs, and HSE06 is a screened hybrid. A shift is a core electron's binding energy, as XPS sees it, less its element's mean in the perfect cell. An initial-state shift has no hole, and is that of the depth of r²SCAN's 1s level, for the metals too. A shift with the hole comes from the cost in total energy of taking an electron from one atom's O 1s, In 3d, Ga 2p or Zn 2p shell and out of the cell, while the valence electrons relax, without spin, and the atoms and the other core electrons are held. That cost less the 1s level's depth is set against its mean over eight O, or two atoms of that metal, drawn at random from the perfect cell, and the difference is added to the initial-state shift. A defect's cell is aligned with the perfect one on the levels of the half of the atoms that lie furthest from the defect. The atoms described are any hydroxyl's O, the nearest metal to any H on metal and, where electrons are trapped, the nearby metal or pair of metals whose spheres gain most s electrons in r²SCAN. Beside an H, those must also match the metals that hold the electrons in our DFT code. If that leaves no O or no metal, the most changed one is added, which is that within 4 Å whose 1s level the defect moves most, up or down. In, Ga and Zn count as bonded to O within 2.65, 2.35 and 2.5 Å, and to H within 2.45, 2.2 and 2.25, and H to O within 1.3. An initial-state shift can have the wrong sign beside a defect: in our first 450 or so defects, r²SCAN's hole added 0.4 to 1.0 eV at a hydroxyl, and took 0.3 to 1.0 eV from a metal with trapped electrons, 0.2 ± 0.1 from a hydride's metal and 0.1 ± 0.2 from an O beside a vacancy. Beside a charged defect that was alone, with no free carriers, the shifts would be roughly 0.2 eV higher for each positive charge and lower for each negative one, which can be 100% of them, and that isn't added. The few drawn atoms leave the zero of the shifts with a hole unsure by about 0.04 eV, or 8% of a shift of 0.5 eV. In five defects' cells, a cutoff of 600 eV or four k-points moved r²SCAN's shifts by at most 0.01 eV, or 2% of their mean size. Between gases, such shifts were within about 5% of those of PySCF with all electrons, though each metal had only two or three gases. No larger cell was tried, and no second code has repeated a film. Against hydroxyls' measured O 1s shifts in eight crystalline hydroxides and oxyhydroxides, r²SCAN's were 14% (0.16 eV) off on average, mostly too small, which passes our bar of 25%. LAK's and HSE06's were 12% off. In amorphous InGaZnO₄, ZnGa₂O₄ and ZnAl₂O₄, seven separations of O 1s from a metal's line, less the same in that metal's own oxide, were 92% (0.23 eV) off in r²SCAN, which misses that bar, though the sources themselves scatter by 0.1 to 0.3 eV. The shifts of metal–metal bonds in GaSe and InSe had the right sign and were 33% too small, but are too few for a test. No shift at a vacancy or a hydride was checked."], "members": [{"member": "cell 2, site 80, from a later search, In 2 (4 O and 1 H)", "note": "Its form is of a sort that in HSE06 is almost never as stable as charge +1, except in Ga-rich films with no In.", "r²SCAN": -0.16, "LAK": -0.17, "HSE06": -0.18}, {"member": "cell 3, site 127, In 2 (4 O and 1 H)", "note": "Its form is shallow in r²SCAN, and may ionise in a larger cell. Its form lies over another that a wider search found at its site. Its form is of a sort that in HSE06 is almost never as stable as charge +1, except in Ga-rich films with no In.", "r²SCAN": 0.04, "LAK": 0.05, "HSE06": 0.03}, {"member": "cell 4, site 91, In 3 (4 O and 1 H)", "note": "Its form leaves a lasting rearrangement of the film. Its form lies over another that a wider search found at its site. Its form is of a sort that in HSE06 is almost never as stable as charge +1, except in Ga-rich films with no In. Its form relaxes to another structure in HSE06.", "r²SCAN": 0.12, "LAK": 0.1, "HSE06": 0.11}], "agreement": {"margin": 0.05, "all methods": {"on_each_member's_sign": {"agree": 2, "disagree": 0, "too_close_to_tell": 1}, "on_each_pair's_order": {"agree": 2, "disagree": 0, "too_close_to_tell": 1}}, "LAK against r²SCAN": {"on_each_member's_sign": {"agree": 2, "disagree": 0, "too_close_to_tell": 1}, "on_each_pair's_order": {"agree": 2, "disagree": 0, "too_close_to_tell": 1}, "mean_difference": -0.00667, "mean_absolute_difference_as_percent_of_the_mean_size": 12.5, "mean_absolute_difference_in_changes_between_members_as_percent_of_their_mean_size": 10.7}, "HSE06 against r²SCAN": {"on_each_member's_sign": {"agree": 2, "disagree": 0, "too_close_to_tell": 1}, "on_each_pair's_order": {"agree": 3, "disagree": 0}, "mean_difference": -0.0133, "mean_absolute_difference_as_percent_of_the_mean_size": 12.5, "mean_absolute_difference_in_changes_between_members_as_percent_of_their_mean_size": 3.6}}}, {"quantity": "the In 3d shift of the nearest metal to an H on metal at charge +1, with the hole, in eV", "methods_and_checks": ["Plane-wave PAW DFT in VASP 6.6.1, with the potentials In_d, Ga_d_GW, Zn, O and H, at 450 eV, in a periodic amorphous cell of about 72 metal atoms, made self-consistent at the one k-point (¼, ¼, ¼). Each run begins with a rough one in PBEsol, which in a charged cell gives a BRMIX warning, as it starts from neutral atoms. Every run is a single point at a structure that r²SCAN relaxed in our DFT code, in a cell that a learned potential had quenched. A defect's structure is a minimum from a search about one site. It needn't be the lowest there, nor its charge the stable one. The cell has one defect for about 100 O, and a uniform background cancels any charge. Its O are matched to the perfect film's by the least movement, which also names any vacant site, and a distance from the defect is from the nearest of that site and its H. r²SCAN and LAK are meta-GGAs, and HSE06 is a screened hybrid. A shift is a core electron's binding energy, as XPS sees it, less its element's mean in the perfect cell. An initial-state shift has no hole, and is that of the depth of r²SCAN's 1s level, for the metals too. A shift with the hole comes from the cost in total energy of taking an electron from one atom's O 1s, In 3d, Ga 2p or Zn 2p shell and out of the cell, while the valence electrons relax, without spin, and the atoms and the other core electrons are held. That cost less the 1s level's depth is set against its mean over eight O, or two atoms of that metal, drawn at random from the perfect cell, and the difference is added to the initial-state shift. A defect's cell is aligned with the perfect one on the levels of the half of the atoms that lie furthest from the defect. The atoms described are any hydroxyl's O, the nearest metal to any H on metal and, where electrons are trapped, the nearby metal or pair of metals whose spheres gain most s electrons in r²SCAN. Beside an H, those must also match the metals that hold the electrons in our DFT code. If that leaves no O or no metal, the most changed one is added, which is that within 4 Å whose 1s level the defect moves most, up or down. In, Ga and Zn count as bonded to O within 2.65, 2.35 and 2.5 Å, and to H within 2.45, 2.2 and 2.25, and H to O within 1.3. An initial-state shift can have the wrong sign beside a defect: in our first 450 or so defects, r²SCAN's hole added 0.4 to 1.0 eV at a hydroxyl, and took 0.3 to 1.0 eV from a metal with trapped electrons, 0.2 ± 0.1 from a hydride's metal and 0.1 ± 0.2 from an O beside a vacancy. Beside a charged defect that was alone, with no free carriers, the shifts would be roughly 0.2 eV higher for each positive charge and lower for each negative one, which can be 100% of them, and that isn't added. The few drawn atoms leave the zero of the shifts with a hole unsure by about 0.04 eV, or 8% of a shift of 0.5 eV. In five defects' cells, a cutoff of 600 eV or four k-points moved r²SCAN's shifts by at most 0.01 eV, or 2% of their mean size. Between gases, such shifts were within about 5% of those of PySCF with all electrons, though each metal had only two or three gases. No larger cell was tried, and no second code has repeated a film. Against hydroxyls' measured O 1s shifts in eight crystalline hydroxides and oxyhydroxides, r²SCAN's were 14% (0.16 eV) off on average, mostly too small, which passes our bar of 25%. LAK's and HSE06's were 12% off. In amorphous InGaZnO₄, ZnGa₂O₄ and ZnAl₂O₄, seven separations of O 1s from a metal's line, less the same in that metal's own oxide, were 92% (0.23 eV) off in r²SCAN, which misses that bar, though the sources themselves scatter by 0.1 to 0.3 eV. The shifts of metal–metal bonds in GaSe and InSe had the right sign and were 33% too small, but are too few for a test. No shift at a vacancy or a hydride was checked."], "members": [{"member": "cell 4, site 91, In 3 (5 O and 1 H)", "note": "Its form leaves a lasting rearrangement of the film.", "r²SCAN": 0.38, "LAK": 0.38, "HSE06": 0.37}, {"member": "cell 6, site 96, In 6 (4 O and 1 H)", "r²SCAN": 0.35, "LAK": 0.34, "HSE06": 0.38}], "agreement": {"margin": 0.05, "all methods": {"on_each_member's_sign": {"agree": 2, "disagree": 0}, "on_each_pair's_order": {"agree": 0, "disagree": 0, "too_close_to_tell": 1}}, "LAK against r²SCAN": {"on_each_member's_sign": {"agree": 2, "disagree": 0}, "on_each_pair's_order": {"agree": 0, "disagree": 0, "too_close_to_tell": 1}, "mean_difference": -0.005, "mean_absolute_difference_as_percent_of_the_mean_size": 1.4, "mean_absolute_difference_in_changes_between_members_as_percent_of_their_mean_size": null}, "HSE06 against r²SCAN": {"on_each_member's_sign": {"agree": 2, "disagree": 0}, "on_each_pair's_order": {"agree": 0, "disagree": 0, "too_close_to_tell": 1}, "mean_difference": 0.01, "mean_absolute_difference_as_percent_of_the_mean_size": 5.5, "mean_absolute_difference_in_changes_between_members_as_percent_of_their_mean_size": null}}}]}